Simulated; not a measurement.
{"material": "Os in Al at 650 K", "family": "solutes at the grain boundaries of a chip's metals", "design": {"metal": "Al", "solute": "Os", "kelvin": 650}, "subject": "A solute's segregation to high-angle grain boundaries of a metal", "method": "The DFT code: r²SCAN with PAW at 420 eV and Gaussian smearing of 0.2 eV, extrapolated to none, with spin where the host is Ni, and a starting spin on solutes that may keep one. One solute lies in a cube of 108 atoms, or at one of three high-angle boundaries in a periodic bicrystal of 88 to 100. The learned potential PET-OMat (or PET-MAD, for O and F in Ni) picks up to four sites at each, and DFT relaxes them. The boundaries' widths, the harmonic vibrations and the thermal expansion come from such a potential. White and Coghlan's isotherm combines the sites. Each energy is corrected, from DFT's stress, for the strain that the cell would release if the grain could swell or the boundary widen. The boundary's stiffness is the potential's.", "check_against_measurements": {"summary": "Fourteen pairs, eleven in Cu or Ni and one each in Al, Pt and Nb, were compared with tracer diffusion, Auger spectra, microanalysis and boundary energies (among them Divinski and co-workers' on Ag, Bi, Ge and Ni in Cu), whose methods can differ by 0.3 eV, and by 0.9 for Fe in Cu. The change between two solutes, which was tested only in Cu and Ni, was 0.28 eV off, against 0.46 for predicting no change (in Cu alone, 0.27 against 0.34), with 17 of 18 large changes in the right direction, and our values were on average 0.2 eV too strong, and up to 0.5, or 0.7 for Co in Nb, a metal that isn't offered because one of our boundaries in it is unsound. The measured values were about 0.6 of ours, so the error grows with the strength, and none stronger than −1.1 eV was checked outside Fe. In Fe, which isn't offered, ten pairs did worse than predicting no change (0.55 against 0.35). Six more pairs, whose measurements are probably only bounds, came out 0.2 to 0.7 eV stronger than those, and nothing checks a solute in Ag, the deepest site or the added volume. The clean boundaries' energies, which the reports print, failed a check against hot metals (0.92 J/m² in Cu, against 0.63).", "properties": {"free energy of segregation to the boundaries": {"bar": "missed, with an error in a change of 0.28 eV on the fourteen pairs that we picked after seeing the measurements and before calculating, which is just at the bar and beats the 0.46 of predicting no change, and of 0.47 eV, with 12 of 18 large changes in the right direction, under the rules as first written, where predicting no change gives 0.39", "least_change_taken_as_resolved": "0.55 eV"}}, "failed": {"a clean boundary's energy": "an error in a change of 0.60 in the logarithm, against a bar of 0.30 and 0.50 for predicting no change"}}, "limits": "Three ordered boundaries stand for a polycrystal's. The sites fill independently, so solutes neither attract nor repel one another, beyond their own images 7 to 10 Å away. Whether the solute would dissolve or precipitate isn't tested. A site is set aside if the boundary rebuilds around it and stays so without the solute. In the small cell one grain can slide about 1 Å towards a solute. Such sites are kept, and their number is rough. A solute with no preference comes out near −0.05 eV, since the sites that are counted can make several monolayers. A solute with spin starts from one state in each cell, and no lower one is sought. In test cells of non-magnetic metals, of which only Cu's had a grain boundary, other starts lowered none by more than 0.13 eV, except Co in Au (0.7 eV).", "values": [{"property": "volume that one dissolved atom adds", "value": -7.948, "unit": "Å³"}, {"property": "free energy of segregation to the boundaries", "value": -0.475, "unit": "eV"}, {"property": "segregation energy at the deepest site that was calculated", "value": -0.595, "unit": "eV"}], "free_energy_of_segregation_eV_by_kelvin": {"400": -0.413, "500": -0.44, "600": -0.464, "700": -0.486, "800": -0.508, "900": -0.531}, "report": "Al is fcc here, with a = 3.993 Å and a bulk modulus of 92 GPa.\nIn the grain, Os (in place of one Al, 12 neighbours at 2.75 Å and the next at 4.02) changes the volume by -7.95 Å³, or -50% of one Al atom's. The learned potential PET-OMat relaxed that cell, and r²SCAN relaxed it further.\nThe energy to move one Os from the grain to each site, without vibrations, so that a negative one attracts it. The learned potential PET-OMat picked and first relaxed these sites, and r²SCAN in the DFT code relaxed them further wherever its forces asked for that. A site's number names a place in that clean boundary, and is the same for every solute in this metal. Its count can take in other sites that are nearly alike.\n  Σ5(210) tilt, clean 0.66 J/m² at 0 K:\n    -0.59 eV, counted as 5.6 sites/nm² (interstitial, 10 neighbours at 2.47–2.88 Å and the next at 3.56)\n    -0.33 eV, counted as 5.6 sites/nm² (in place of one Al, 0.6 Å from site 1, with like sites only 2.54 Å apart, 9 neighbours at 2.50–2.61 Å and the next at 3.65)\n    -0.33 eV, counted as 5.6 sites/nm² (in place of one Al, 0.5 Å from site 1, with like sites only 2.54 Å apart, 9 neighbours at 2.50–2.61 Å and the next at 3.64)\n  Σ9(221) tilt, clean 0.61 J/m² at 0 K:\n    -0.29 eV, counted as 8.4 sites/nm² (in place of one Al, with the grains slid, 10 neighbours at 2.53–2.74 Å and the next at 3.93)\n    -0.21 eV, counted as 4.2 sites/nm² (in place of one Al, with the grains slid, 11 neighbours at 2.60–2.75 Å and the next at 3.95)\n    +0.11 eV, counted as 3.5 sites/nm² (interstitial, with like sites only 2.82 Å apart, 10 neighbours at 2.45–2.79 Å and the next at 3.98)\n  Σ5(100) twist, clean 0.49 J/m² at 0 K:\n    -0.24 eV, counted as 20.1 sites/nm² (in place of one Al, 0.5 Å from site 1, with like sites only 2.62 Å apart, 9 neighbours at 2.53–2.63 Å and the next at 3.60)\n    -0.23 eV, counted as 20.1 sites/nm² (in place of one Al, 0.1 Å from site 3, with like sites only 2.79 Å apart, 12 neighbours at 2.66–2.88 Å and the next at 4.02)\n    +0.16 eV, counted as 10.0 sites/nm² (interstitial, with like sites only 2.74 Å apart, 9 neighbours at 2.43–2.68 Å and the next at 3.39)\nTo the three boundaries together, at 650 K and a quarter of a monolayer, the free energy of segregation is -0.48 eV. It would be -0.34 without the vibrations and thermal expansion, which are the learned potential's, on the structures that it relaxed.", "cells": [{"cell": "clean grain", "dft_version": "0.2.0", "k_mesh": [8, 8, 8], "energy_eV": -58364.29508489518, "stress_GPa": [[-0.036, 0.0, -0.0], [0.0, -0.036, 0.0], [-0.0, 0.0, -0.036]], "total_site_moment_bohr_magnetons": 0.0, "start_made_by": "the ideal lattice", "start_angstrom": {"symbols": ["Al", "Al", "Al", "Al", "Al", "Al", "Al", "Al", "Al", "Al", "Al", "Al", "Al", "Al", "Al", "Al", "Al", "Al", "Al", "Al", "Al", "Al", "Al", "Al", "Al", "Al", "Al", "Al", "Al", "Al", "Al", "Al", "Al", "Al", "Al", "Al", "Al", "Al", "Al", "Al", "Al", "Al", "Al", "Al", "Al", "Al", "Al", "Al", "Al", "Al", "Al", "Al", "Al", "Al", "Al", "Al", "Al", "Al", "Al", "Al", "Al", "Al", "Al", "Al", "Al", "Al", "Al", "Al", "Al", "Al", "Al", "Al", "Al", "Al", "Al", "Al", "Al", "Al", "Al", "Al", "Al", "Al", "Al", "Al", "Al", "Al", "Al", "Al", "Al", "Al", "Al", "Al", "Al", "Al", "Al", "Al", "Al", "Al", "Al", "Al", "Al", "Al", "Al", "Al", "Al", "Al", "Al", "Al"], "cell": [[11.9796, 0.0, 0.0], [0.0, 11.9796, 0.0], [0.0, 0.0, 11.9796]], "positions": [[0.0, 0.0, 0.0], [0.0, 1.9966, 1.9966], [1.9966, 0.0, 1.9966], [1.9966, 1.9966, 0.0], [0.0, 0.0, 3.9932], [0.0, 1.9966, 5.9898], [1.9966, 0.0, 5.9898], [1.9966, 1.9966, 3.9932], [0.0, 0.0, 7.9864], [0.0, 1.9966, 9.983], [1.9966, 0.0, 9.983], [1.9966, 1.9966, 7.9864], [0.0, 3.9932, 0.0], [0.0, 5.9898, 1.9966], [1.9966, 3.9932, 1.9966], [1.9966, 5.9898, 0.0], [0.0, 3.9932, 3.9932], [0.0, 5.9898, 5.9898], [1.9966, 3.9932, 5.9898], [1.9966, 5.9898, 3.9932], [0.0, 3.9932, 7.9864], [0.0, 5.9898, 9.983], [1.9966, 3.9932, 9.983], [1.9966, 5.9898, 7.9864], [0.0, 7.9864, 0.0], [0.0, 9.983, 1.9966], [1.9966, 7.9864, 1.9966], [1.9966, 9.983, 0.0], [0.0, 7.9864, 3.9932], [0.0, 9.983, 5.9898], [1.9966, 7.9864, 5.9898], [1.9966, 9.983, 3.9932], [0.0, 7.9864, 7.9864], [0.0, 9.983, 9.983], [1.9966, 7.9864, 9.983], [1.9966, 9.983, 7.9864], [3.9932, 0.0, 0.0], [3.9932, 1.9966, 1.9966], [5.9898, 0.0, 1.9966], [5.9898, 1.9966, 0.0], [3.9932, 0.0, 3.9932], [3.9932, 1.9966, 5.9898], [5.9898, 0.0, 5.9898], [5.9898, 1.9966, 3.9932], [3.9932, 0.0, 7.9864], [3.9932, 1.9966, 9.983], [5.9898, 0.0, 9.983], [5.9898, 1.9966, 7.9864], [3.9932, 3.9932, 0.0], [3.9932, 5.9898, 1.9966], [5.9898, 3.9932, 1.9966], [5.9898, 5.9898, 0.0], [3.9932, 3.9932, 3.9932], [3.9932, 5.9898, 5.9898], [5.9898, 3.9932, 5.9898], [5.9898, 5.9898, 3.9932], [3.9932, 3.9932, 7.9864], [3.9932, 5.9898, 9.983], [5.9898, 3.9932, 9.983], [5.9898, 5.9898, 7.9864], [3.9932, 7.9864, 0.0], [3.9932, 9.983, 1.9966], [5.9898, 7.9864, 1.9966], [5.9898, 9.983, 0.0], [3.9932, 7.9864, 3.9932], [3.9932, 9.983, 5.9898], [5.9898, 7.9864, 5.9898], [5.9898, 9.983, 3.9932], [3.9932, 7.9864, 7.9864], [3.9932, 9.983, 9.983], [5.9898, 7.9864, 9.983], [5.9898, 9.983, 7.9864], [7.9864, 0.0, 0.0], [7.9864, 1.9966, 1.9966], [9.983, 0.0, 1.9966], [9.983, 1.9966, 0.0], [7.9864, 0.0, 3.9932], [7.9864, 1.9966, 5.9898], [9.983, 0.0, 5.9898], [9.983, 1.9966, 3.9932], [7.9864, 0.0, 7.9864], [7.9864, 1.9966, 9.983], [9.983, 0.0, 9.983], [9.983, 1.9966, 7.9864], [7.9864, 3.9932, 0.0], [7.9864, 5.9898, 1.9966], [9.983, 3.9932, 1.9966], [9.983, 5.9898, 0.0], [7.9864, 3.9932, 3.9932], [7.9864, 5.9898, 5.9898], [9.983, 3.9932, 5.9898], [9.983, 5.9898, 3.9932], [7.9864, 3.9932, 7.9864], [7.9864, 5.9898, 9.983], [9.983, 3.9932, 9.983], [9.983, 5.9898, 7.9864], [7.9864, 7.9864, 0.0], [7.9864, 9.983, 1.9966], [9.983, 7.9864, 1.9966], [9.983, 9.983, 0.0], [7.9864, 7.9864, 3.9932], [7.9864, 9.983, 5.9898], [9.983, 7.9864, 5.9898], [9.983, 9.983, 3.9932], [7.9864, 7.9864, 7.9864], [7.9864, 9.983, 9.983], [9.983, 7.9864, 9.983], [9.983, 9.983, 7.9864]]}, "relaxed_by_dft_angstrom": {"symbols": ["Al", "Al", "Al", "Al", "Al", "Al", "Al", "Al", "Al", "Al", "Al", "Al", "Al", "Al", "Al", "Al", "Al", "Al", "Al", "Al", "Al", "Al", "Al", "Al", "Al", "Al", "Al", "Al", "Al", "Al", "Al", "Al", "Al", "Al", "Al", "Al", "Al", "Al", "Al", "Al", "Al", "Al", "Al", "Al", "Al", "Al", "Al", "Al", "Al", "Al", "Al", "Al", "Al", "Al", "Al", "Al", "Al", "Al", "Al", "Al", "Al", "Al", "Al", "Al", "Al", "Al", "Al", "Al", "Al", "Al", "Al", "Al", "Al", "Al", "Al", "Al", "Al", "Al", "Al", "Al", "Al", "Al", "Al", "Al", "Al", "Al", "Al", "Al", "Al", "Al", "Al", "Al", "Al", "Al", "Al", "Al", "Al", "Al", "Al", "Al", "Al", "Al", "Al", "Al", "Al", "Al", "Al", "Al"], "cell": [[11.9796, 0.0, 0.0], [0.0, 11.9796, 0.0], [0.0, 0.0, 11.9796]], "positions": [[0.0, 0.0, -0.0], [0.0, 1.9966, 1.9966], [1.9966, 0.0, 1.9966], [1.9966, 1.9966, -0.0], [0.0, 0.0, 3.9932], [0.0, 1.9966, 5.9898], [1.9966, 0.0, 5.9898], [1.9966, 1.9966, 3.9932], [0.0, 0.0, 7.9864], [0.0, 1.9966, 9.983], [1.9966, 0.0, 9.983], [1.9966, 1.9966, 7.9864], [0.0, 3.9932, -0.0], [0.0, 5.9898, 1.9966], [1.9966, 3.9932, 1.9966], [1.9966, 5.9898, -0.0], [0.0, 3.9932, 3.9932], [0.0, 5.9898, 5.9898], [1.9966, 3.9932, 5.9898], [1.9966, 5.9898, 3.9932], [0.0, 3.9932, 7.9864], [0.0, 5.9898, 9.983], [1.9966, 3.9932, 9.983], [1.9966, 5.9898, 7.9864], [0.0, 7.9864, -0.0], [0.0, 9.983, 1.9966], [1.9966, 7.9864, 1.9966], [1.9966, 9.983, -0.0], [0.0, 7.9864, 3.9932], [0.0, 9.983, 5.9898], [1.9966, 7.9864, 5.9898], [1.9966, 9.983, 3.9932], [0.0, 7.9864, 7.9864], [0.0, 9.983, 9.983], [1.9966, 7.9864, 9.983], [1.9966, 9.983, 7.9864], [3.9932, 0.0, -0.0], [3.9932, 1.9966, 1.9966], [5.9898, 0.0, 1.9966], [5.9898, 1.9966, -0.0], [3.9932, 0.0, 3.9932], [3.9932, 1.9966, 5.9898], [5.9898, 0.0, 5.9898], [5.9898, 1.9966, 3.9932], [3.9932, 0.0, 7.9864], [3.9932, 1.9966, 9.983], [5.9898, 0.0, 9.983], [5.9898, 1.9966, 7.9864], [3.9932, 3.9932, -0.0], [3.9932, 5.9898, 1.9966], [5.9898, 3.9932, 1.9966], [5.9898, 5.9898, -0.0], [3.9932, 3.9932, 3.9932], [3.9932, 5.9898, 5.9898], [5.9898, 3.9932, 5.9898], [5.9898, 5.9898, 3.9932], [3.9932, 3.9932, 7.9864], [3.9932, 5.9898, 9.983], [5.9898, 3.9932, 9.983], [5.9898, 5.9898, 7.9864], [3.9932, 7.9864, -0.0], [3.9932, 9.983, 1.9966], [5.9898, 7.9864, 1.9966], [5.9898, 9.983, -0.0], [3.9932, 7.9864, 3.9932], [3.9932, 9.983, 5.9898], [5.9898, 7.9864, 5.9898], [5.9898, 9.983, 3.9932], [3.9932, 7.9864, 7.9864], [3.9932, 9.983, 9.983], [5.9898, 7.9864, 9.983], [5.9898, 9.983, 7.9864], [7.9864, 0.0, -0.0], [7.9864, 1.9966, 1.9966], [9.983, 0.0, 1.9966], [9.983, 1.9966, -0.0], [7.9864, 0.0, 3.9932], [7.9864, 1.9966, 5.9898], [9.983, 0.0, 5.9898], [9.983, 1.9966, 3.9932], [7.9864, 0.0, 7.9864], [7.9864, 1.9966, 9.983], [9.983, 0.0, 9.983], [9.983, 1.9966, 7.9864], [7.9864, 3.9932, -0.0], [7.9864, 5.9898, 1.9966], [9.983, 3.9932, 1.9966], [9.983, 5.9898, -0.0], [7.9864, 3.9932, 3.9932], [7.9864, 5.9898, 5.9898], [9.983, 3.9932, 5.9898], [9.983, 5.9898, 3.9932], [7.9864, 3.9932, 7.9864], [7.9864, 5.9898, 9.983], [9.983, 3.9932, 9.983], [9.983, 5.9898, 7.9864], [7.9864, 7.9864, -0.0], [7.9864, 9.983, 1.9966], [9.983, 7.9864, 1.9966], [9.983, 9.983, -0.0], [7.9864, 7.9864, 3.9932], [7.9864, 9.983, 5.9898], [9.983, 7.9864, 5.9898], [9.983, 9.983, 3.9932], [7.9864, 7.9864, 7.9864], [7.9864, 9.983, 9.983], [9.983, 7.9864, 9.983], [9.983, 9.983, 7.9864]]}}, {"cell": "grain with one Os", "site": "in place of one Al, 12 neighbours at 2.75 Å and the next at 4.02", "energy_from_the_grain_eV": 0.0, "k_mesh": [8, 8, 8], "energy_eV": -69222.85509401072, "stress_GPa": [[0.3884, 0.0, -0.0], [0.0, 0.3884, -0.0], [-0.0, -0.0, 0.3884]], "total_site_moment_bohr_magnetons": 0.0, "start_made_by": "relaxation in the learned potential PET-OMat", "start_angstrom": {"symbols": ["Os", "Al", "Al", "Al", "Al", "Al", "Al", "Al", "Al", "Al", "Al", "Al", "Al", "Al", "Al", "Al", "Al", "Al", "Al", "Al", "Al", "Al", "Al", "Al", "Al", "Al", "Al", "Al", "Al", "Al", "Al", "Al", "Al", "Al", "Al", "Al", "Al", "Al", "Al", "Al", "Al", "Al", "Al", "Al", "Al", "Al", "Al", "Al", "Al", "Al", "Al", "Al", "Al", "Al", "Al", "Al", "Al", "Al", "Al", "Al", "Al", "Al", "Al", "Al", "Al", "Al", "Al", "Al", "Al", "Al", "Al", "Al", "Al", "Al", "Al", "Al", "Al", "Al", "Al", "Al", "Al", "Al", "Al", "Al", "Al", "Al", "Al", "Al", "Al", "Al", "Al", "Al", "Al", "Al", "Al", "Al", "Al", "Al", "Al", "Al", "Al", "Al", "Al", "Al", "Al", "Al", "Al", "Al"], "cell": [[11.9796, 0.0, 0.0], [0.0, 11.9796, 0.0], [0.0, 0.0, 11.9796]], "positions": [[0.001141, 0.002503, 0.005775], [0.001141, 1.950016, 1.953288], [1.948655, 0.002503, 1.953288], [1.948655, 1.950016, 0.005775], [0.001141, 0.002503, 4.03431], [0.001141, 2.010494, 5.995575], [2.009132, 0.002503, 5.995575], [1.976066, 1.977428, 3.972839], [0.001141, 0.002503, 7.95684], [0.001141, 1.950016, 10.037862], [1.948655, 0.002503, 10.037862], [1.976066, 1.977428, 8.018311], [0.001141, 4.031038, 0.005775], [0.001141, 5.992303, 2.013766], [1.976066, 3.969567, 1.9807], [2.009132, 5.992303, 0.005775], [0.001141, 3.994039, 3.997311], [0.001141, 5.992303, 5.995575], [2.002985, 3.992888, 5.995575], [2.002985, 5.992303, 3.99616], [0.001141, 3.994039, 7.993839], [0.001141, 5.992303, 9.977384], [1.976066, 3.969567, 10.01045], [2.002985, 5.992303, 7.994991], [0.001141, 7.953568, 0.005775], [0.001141, 10.03459, 1.953288], [1.976066, 8.015039, 1.9807], [1.948655, 10.03459, 0.005775], [0.001141, 7.990567, 3.997311], [0.001141, 9.974112, 5.995575], [2.002985, 7.991719, 5.995575], [1.976066, 10.007178, 3.972839], [0.001141, 7.990567, 7.993839], [0.001141, 10.03459, 10.037862], [1.976066, 8.015039, 10.01045], [1.976066, 10.007178, 8.018311], [4.029676, 0.002503, 0.005775], [3.968205, 1.977428, 1.9807], [5.990941, 0.002503, 2.013766], [5.990941, 2.010494, 0.005775], [3.992677, 0.002503, 3.997311], [3.991526, 2.004346, 5.995575], [5.990941, 0.002503, 5.995575], [5.990941, 2.004346, 3.99616], [3.992677, 0.002503, 7.993839], [3.968205, 1.977428, 10.01045], [5.990941, 0.002503, 9.977384], [5.990941, 2.004346, 7.994991], [3.992677, 3.994039, 0.005775], [3.991526, 5.992303, 2.007618], [5.990941, 3.992888, 2.007618], [5.990941, 5.992303, 0.005775], [3.97848, 3.979842, 3.983114], [3.999301, 5.992303, 5.995575], [5.990941, 4.000663, 5.995575], [5.990941, 5.992303, 4.003935], [3.97848, 3.979842, 8.008036], [3.991526, 5.992303, 9.983532], [5.990941, 3.992888, 9.983532], [5.990941, 5.992303, 7.987216], [3.992677, 7.990567, 0.005775], [3.968205, 10.007178, 1.9807], [5.990941, 7.991719, 2.007618], [5.990941, 9.974112, 0.005775], [3.97848, 8.004764, 3.983114], [3.991526, 9.98026, 5.995575], [5.990941, 7.983944, 5.995575], [5.990941, 9.98026, 3.99616], [3.97848, 8.004764, 8.008036], [3.968205, 10.007178, 10.01045], [5.990941, 7.991719, 9.983532], [5.990941, 9.98026, 7.994991], [7.952207, 0.002503, 0.005775], [8.013678, 1.977428, 1.9807], [10.033228, 0.002503, 1.953288], [10.033228, 1.950016, 0.005775], [7.989206, 0.002503, 3.997311], [7.990357, 2.004346, 5.995575], [9.972751, 0.002503, 5.995575], [10.005817, 1.977428, 3.972839], [7.989206, 0.002503, 7.993839], [8.013678, 1.977428, 10.01045], [10.033228, 0.002503, 10.037862], [10.005817, 1.977428, 8.018311], [7.989206, 3.994039, 0.005775], [7.990357, 5.992303, 2.007618], [10.005817, 3.969567, 1.9807], [9.972751, 5.992303, 0.005775], [8.003403, 3.979842, 3.983114], [7.982582, 5.992303, 5.995575], [9.978898, 3.992888, 5.995575], [9.978898, 5.992303, 3.99616], [8.003403, 3.979842, 8.008036], [7.990357, 5.992303, 9.983532], [10.005817, 3.969567, 10.01045], [9.978898, 5.992303, 7.994991], [7.989206, 7.990567, 0.005775], [8.013678, 10.007178, 1.9807], [10.005817, 8.015039, 1.9807], [10.033228, 10.03459, 0.005775], [8.003403, 8.004764, 3.983114], [7.990357, 9.98026, 5.995575], [9.978898, 7.991719, 5.995575], [10.005817, 10.007178, 3.972839], [8.003403, 8.004764, 8.008036], [8.013678, 10.007178, 10.01045], [10.005817, 8.015039, 10.01045], [10.005817, 10.007178, 8.018311]]}, "relaxed_by_dft_angstrom": {"symbols": ["Os", "Al", "Al", "Al", "Al", "Al", "Al", "Al", "Al", "Al", "Al", "Al", "Al", "Al", "Al", "Al", "Al", "Al", "Al", "Al", "Al", "Al", "Al", "Al", "Al", "Al", "Al", "Al", "Al", "Al", "Al", "Al", "Al", "Al", "Al", "Al", "Al", "Al", "Al", "Al", "Al", "Al", "Al", "Al", "Al", "Al", "Al", "Al", "Al", "Al", "Al", "Al", "Al", "Al", "Al", "Al", "Al", "Al", "Al", "Al", "Al", "Al", "Al", "Al", "Al", "Al", "Al", "Al", "Al", "Al", "Al", "Al", "Al", "Al", "Al", "Al", "Al", "Al", "Al", "Al", "Al", "Al", "Al", "Al", "Al", "Al", "Al", "Al", "Al", "Al", "Al", "Al", "Al", "Al", "Al", "Al", "Al", "Al", "Al", "Al", "Al", "Al", "Al", "Al", "Al", "Al", "Al", "Al"], "cell": [[11.9796, 0.0, 0.0], [0.0, 11.9796, 0.0], [0.0, 0.0, 11.9796]], "positions": [[0.001141, 0.002503, 0.005775], [0.001141, 1.946025, 1.949297], [1.944663, 0.002503, 1.949297], [1.944663, 1.946025, 0.005775], [0.001141, 0.002503, 4.027397], [0.001141, 2.00217, 5.995575], [2.000808, 0.002503, 5.995575], [1.980534, 1.981896, 3.975668], [0.001141, 0.002503, 7.963753], [0.001141, 1.946025, 10.041853], [1.944663, 0.002503, 10.041853], [1.980534, 1.981896, 8.015482], [0.001141, 4.024125, 0.005775], [0.001141, 5.992303, 2.005442], [1.980534, 3.972396, 1.985168], [2.000808, 5.992303, 0.005775], [0.001141, 3.99642, 3.999692], [0.001141, 5.992303, 5.995575], [2.00483, 3.99533, 5.995575], [2.00483, 5.992303, 3.998602], [0.001141, 3.99642, 7.991458], [0.001141, 5.992303, 9.985708], [1.980534, 3.972396, 10.005982], [2.00483, 5.992303, 7.992549], [0.001141, 7.960481, 0.005775], [0.001141, 10.038581, 1.949297], [1.980534, 8.01221, 1.985168], [1.944663, 10.038581, 0.005775], [0.001141, 7.988186, 3.999692], [0.001141, 9.982436, 5.995575], [2.00483, 7.989277, 5.995575], [1.980534, 10.00271, 3.975668], [0.001141, 7.988186, 7.991458], [0.001141, 10.038581, 10.041853], [1.980534, 8.01221, 10.005982], [1.980534, 10.00271, 8.015482], [4.022764, 0.002503, 0.005775], [3.971034, 1.981896, 1.985168], [5.990941, 0.002503, 2.005442], [5.990941, 2.00217, 0.005775], [3.995058, 0.002503, 3.999692], [3.993968, 2.006192, 5.995575], [5.990941, 0.002503, 5.995575], [5.990941, 2.006192, 3.998602], [3.995058, 0.002503, 7.991458], [3.971034, 1.981896, 10.005982], [5.990941, 0.002503, 9.985708], [5.990941, 2.006192, 7.992549], [3.995058, 3.99642, 0.005775], [3.993968, 5.992303, 2.009464], [5.990941, 3.99533, 2.009464], [5.990941, 5.992303, 0.005775], [3.985239, 3.986601, 3.989873], [4.001095, 5.992303, 5.995575], [5.990941, 4.002456, 5.995575], [5.990941, 5.992303, 4.005728], [3.985239, 3.986601, 8.001277], [3.993968, 5.992303, 9.981686], [5.990941, 3.99533, 9.981686], [5.990941, 5.992303, 7.985422], [3.995058, 7.988186, 0.005775], [3.971034, 10.00271, 1.985168], [5.990941, 7.989277, 2.009464], [5.990941, 9.982436, 0.005775], [3.985239, 7.998005, 3.989873], [3.993968, 9.978414, 5.995575], [5.990941, 7.98215, 5.995575], [5.990941, 9.978414, 3.998602], [3.985239, 7.998005, 8.001277], [3.971034, 10.00271, 10.005982], [5.990941, 7.989277, 9.981686], [5.990941, 9.978414, 7.992549], [7.959119, 0.002503, 0.005775], [8.010848, 1.981896, 1.985168], [10.03722, 0.002503, 1.949297], [10.03722, 1.946025, 0.005775], [7.986825, 0.002503, 3.999692], [7.987915, 2.006192, 5.995575], [9.981074, 0.002503, 5.995575], [10.001348, 1.981896, 3.975668], [7.986825, 0.002503, 7.991458], [8.010848, 1.981896, 10.005982], [10.03722, 0.002503, 10.041853], [10.001348, 1.981896, 8.015482], [7.986825, 3.99642, 0.005775], [7.987915, 5.992303, 2.009464], [10.001348, 3.972396, 1.985168], [9.981074, 5.992303, 0.005775], [7.996643, 3.986601, 3.989873], [7.980788, 5.992303, 5.995575], [9.977053, 3.99533, 5.995575], [9.977053, 5.992303, 3.998602], [7.996643, 3.986601, 8.001277], [7.987915, 5.992303, 9.981686], [10.001348, 3.972396, 10.005982], [9.977053, 5.992303, 7.992549], [7.986825, 7.988186, 0.005775], [8.010848, 10.00271, 1.985168], [10.001348, 8.01221, 1.985168], [10.03722, 10.038581, 0.005775], [7.996643, 7.998005, 3.989873], [7.987915, 9.978414, 5.995575], [9.977053, 7.989277, 5.995575], [10.001348, 10.00271, 3.975668], [7.996643, 7.998005, 8.001277], [8.010848, 10.00271, 10.005982], [10.001348, 8.01221, 10.005982], [10.001348, 10.00271, 8.015482]]}}, {"cell": "clean Σ5(210) tilt boundary", "dft_version": "0.2.0", "k_mesh": [6, 6, 3], "energy_eV": -47550.19484533505, "stress_GPa": [[1.1474, -0.0081, -0.0305], [-0.0081, 1.0438, -0.0202], [-0.0305, -0.0202, -0.1638]], "total_site_moment_bohr_magnetons": 0.0, "start_made_by": "relaxation in the learned potential PET-OMat", "start_angstrom": {"symbols": ["Al", "Al", "Al", "Al", "Al", "Al", "Al", "Al", "Al", "Al", "Al", "Al", "Al", "Al", "Al", "Al", "Al", "Al", "Al", "Al", "Al", "Al", "Al", "Al", "Al", "Al", "Al", "Al", "Al", "Al", "Al", "Al", "Al", "Al", "Al", "Al", "Al", "Al", "Al", "Al", "Al", "Al", "Al", "Al", "Al", "Al", "Al", "Al", "Al", "Al", "Al", "Al", "Al", "Al", "Al", "Al", "Al", "Al", "Al", "Al", "Al", "Al", "Al", "Al", "Al", "Al", "Al", "Al", "Al", "Al", "Al", "Al", "Al", "Al", "Al", "Al", "Al", "Al", "Al", "Al", "Al", "Al", "Al", "Al", "Al", "Al", "Al", "Al"], "cell": [[7.9864, 0.0, 0.0], [0.0, 8.929067, 0.0], [1.963323, -0.967316, 20.647925]], "positions": [[3.969121, 7.983656, 16.327994], [3.970422, 5.319845, 17.03033], [1.972177, 7.093885, 17.963649], [1.97211, 4.444408, 18.904418], [3.968736, 6.201106, 19.753597], [9.958331, -0.945847, 20.659217], [2.005004, 1.803582, 0.916911], [4.00163, 3.560279, 1.76609], [4.001562, 0.910802, 2.706859], [2.003317, 2.684842, 3.640178], [2.004619, 0.021032, 4.342514], [1.979569, 6.159783, 15.052795], [3.98274, 8.010216, 13.777139], [1.985715, 0.882248, 13.066823], [1.986866, 7.1207, 12.142896], [3.984285, 0.014464, 11.191094], [7.97837, 6.23461, 10.335254], [1.989455, 7.990224, 9.479414], [3.986874, 0.883988, 8.527612], [3.988024, 7.122439, 7.603685], [1.990999, -0.005528, 6.893369], [3.99417, 1.844905, 5.617713], [5.965721, 3.519122, 16.327994], [5.967022, 0.855312, 17.03033], [3.968777, 2.629352, 17.963649], [3.96871, -0.020125, 18.904418], [5.965336, 1.736572, 19.753597], [3.968531, 3.518686, 20.659217], [4.001604, 6.268115, 0.916911], [5.99823, 8.024813, 1.76609], [5.998162, 5.375336, 2.706859], [3.999917, 7.149376, 3.640178], [4.001219, 4.485565, 4.342514], [3.976169, 1.695249, 15.052795], [5.97934, 3.545683, 13.777139], [3.982315, 5.346782, 13.066823], [3.983466, 2.656167, 12.142896], [5.980885, 4.478997, 11.191094], [1.98857, 1.770077, 10.335254], [3.986055, 3.52569, 9.479414], [5.983474, 5.348521, 8.527612], [5.984624, 2.657906, 7.603685], [3.987599, 4.459005, 6.893369], [5.99077, 6.309438, 5.617713], [7.962321, 7.983656, 16.327994], [7.963622, 5.319845, 17.03033], [5.965377, 7.093885, 17.963649], [5.96531, 4.444408, 18.904418], [7.961936, 6.201106, 19.753597], [5.965131, -0.945847, 20.659217], [5.998204, 1.803582, 0.916911], [7.99483, 3.560279, 1.76609], [7.994762, 0.910802, 2.706859], [5.996517, 2.684842, 3.640178], [5.997819, 0.021032, 4.342514], [5.972769, 6.159783, 15.052795], [7.97594, 8.010216, 13.777139], [5.978915, 0.882248, 13.066823], [5.980066, 7.1207, 12.142896], [7.977485, 0.014464, 11.191094], [3.98517, 6.23461, 10.335254], [5.982655, 7.990224, 9.479414], [7.980074, 0.883988, 8.527612], [7.981224, 7.122439, 7.603685], [5.984199, -0.005528, 6.893369], [7.98737, 1.844905, 5.617713], [1.972521, 3.519122, 16.327994], [1.973822, 0.855312, 17.03033], [7.961977, 2.629352, 17.963649], [7.96191, -0.020125, 18.904418], [1.972136, 1.736572, 19.753597], [7.961731, 3.518686, 20.659217], [7.994804, 6.268115, 0.916911], [2.00503, 8.024813, 1.76609], [2.004962, 5.375336, 2.706859], [7.993117, 7.149376, 3.640178], [7.994419, 4.485565, 4.342514], [7.969369, 1.695249, 15.052795], [1.98614, 3.545683, 13.777139], [7.975515, 5.346782, 13.066823], [7.976666, 2.656167, 12.142896], [1.987685, 4.478997, 11.191094], [5.98177, 1.770077, 10.335254], [7.979255, 3.52569, 9.479414], [1.990274, 5.348521, 8.527612], [1.991424, 2.657906, 7.603685], [7.980799, 4.459005, 6.893369], [1.99757, 6.309438, 5.617713]]}, "relaxed_by_dft_angstrom": {"symbols": ["Al", "Al", "Al", "Al", "Al", "Al", "Al", "Al", "Al", "Al", "Al", "Al", "Al", "Al", "Al", "Al", "Al", "Al", "Al", "Al", "Al", "Al", "Al", "Al", "Al", "Al", "Al", "Al", "Al", "Al", "Al", "Al", "Al", "Al", "Al", "Al", "Al", "Al", "Al", "Al", "Al", "Al", "Al", "Al", "Al", "Al", "Al", "Al", "Al", "Al", "Al", "Al", "Al", "Al", "Al", "Al", "Al", "Al", "Al", "Al", "Al", "Al", "Al", "Al", "Al", "Al", "Al", "Al", "Al", "Al", "Al", "Al", "Al", "Al", "Al", "Al", "Al", "Al", "Al", "Al", "Al", "Al", "Al", "Al", "Al", "Al", "Al", "Al"], "cell": [[7.9864, 0.0, 0.0], [0.0, 8.929067, 0.0], [1.963323, -0.967316, 20.647925]], "positions": [[3.97259, 7.97898, 16.325213], [3.972203, 5.308927, 17.015453], [1.974022, 7.07277, 17.953382], [1.972997, 4.421212, 18.898987], [3.969067, 6.188509, 19.753048], [9.958331, -0.945848, 20.659217], [2.004673, 1.816178, 0.91746], [4.000743, 3.583476, 1.771521], [3.999718, 0.931918, 2.717126], [2.001537, 2.695761, 3.655055], [2.00115, 0.025707, 4.345295], [1.978063, 6.17674, 15.056726], [3.980667, 8.007582, 13.782592], [1.9841, 0.87279, 13.089037], [1.985766, 7.104908, 12.143829], [3.983712, 0.001213, 11.19996], [7.97837, 6.234611, 10.335254], [1.990027, 8.003474, 9.470548], [3.987973, 0.89978, 8.526679], [3.98964, 7.131898, 7.581471], [1.993072, -0.002894, 6.887916], [3.995676, 1.827947, 5.613782], [5.96919, 3.514447, 16.325213], [5.968803, 0.844393, 17.015453], [3.970622, 2.608236, 17.953382], [3.969597, -0.043322, 18.898987], [5.965667, 1.723976, 19.753048], [3.968531, 3.518686, 20.659217], [4.001273, 6.280712, 0.91746], [5.997343, 8.04801, 1.771521], [5.996318, 5.396451, 2.717126], [3.998137, 7.160294, 3.655055], [3.99775, 4.490241, 4.345295], [3.974663, 1.712207, 15.056726], [5.977267, 3.543048, 13.782592], [3.9807, 5.337323, 13.089037], [3.982366, 2.640374, 12.143829], [5.980312, 4.465747, 11.19996], [1.98857, 1.770077, 10.335254], [3.986627, 3.538941, 9.470548], [5.984573, 5.364313, 8.526679], [5.98624, 2.667364, 7.581471], [3.989672, 4.461639, 6.887916], [5.992276, 6.292481, 5.613782], [7.96579, 7.97898, 16.325213], [7.965403, 5.308927, 17.015453], [5.967222, 7.07277, 17.953382], [5.966197, 4.421212, 18.898987], [7.962267, 6.188509, 19.753048], [5.965131, -0.945848, 20.659217], [5.997873, 1.816178, 0.91746], [7.993943, 3.583476, 1.771521], [7.992918, 0.931918, 2.717126], [5.994737, 2.695761, 3.655055], [5.99435, 0.025707, 4.345295], [5.971263, 6.17674, 15.056726], [7.973867, 8.007582, 13.782592], [5.9773, 0.87279, 13.089037], [5.978966, 7.104908, 12.143829], [7.976912, 0.001213, 11.19996], [3.98517, 6.234611, 10.335254], [5.983227, 8.003474, 9.470548], [7.981173, 0.89978, 8.526679], [7.98284, 7.131898, 7.581471], [5.986272, -0.002894, 6.887916], [7.988876, 1.827947, 5.613782], [1.97599, 3.514447, 16.325213], [1.975603, 0.844393, 17.015453], [7.963822, 2.608236, 17.953382], [7.962797, -0.043322, 18.898987], [1.972467, 1.723976, 19.753048], [7.961731, 3.518686, 20.659217], [7.994473, 6.280712, 0.91746], [2.004143, 8.04801, 1.771521], [2.003118, 5.396451, 2.717126], [7.991337, 7.160294, 3.655055], [7.99095, 4.490241, 4.345295], [7.967863, 1.712207, 15.056726], [1.984067, 3.543048, 13.782592], [7.9739, 5.337323, 13.089037], [7.975566, 2.640374, 12.143829], [1.987112, 4.465747, 11.19996], [5.98177, 1.770077, 10.335254], [7.979827, 3.538941, 9.470548], [1.991373, 5.364313, 8.526679], [1.99304, 2.667364, 7.581471], [7.982872, 4.461639, 6.887916], [1.999076, 6.292481, 5.613782]]}}, {"cell": "Σ5(210) tilt boundary with one Os", "site": "interstitial, 10 neighbours at 2.47–2.88 Å and the next at 3.56", "energy_from_the_grain_eV": -0.595, "k_mesh": [6, 6, 3], "energy_eV": -58949.75417315995, "stress_GPa": [[0.7264, -0.0066, -0.03], [-0.0066, 0.3745, 0.2012], [-0.03, 0.2012, -0.7593]], "total_site_moment_bohr_magnetons": 0.0, "start_made_by": "relaxation in the learned potential PET-OMat", "start_angstrom": {"symbols": ["Al", "Al", "Al", "Al", "Al", "Al", "Al", "Al", "Al", "Al", "Al", "Al", "Al", "Al", "Al", "Al", "Al", "Al", "Al", "Al", "Al", "Al", "Al", "Al", "Al", "Al", "Al", "Al", "Al", "Al", "Al", "Al", "Al", "Al", "Al", "Al", "Al", "Al", "Al", "Al", "Al", "Al", "Al", "Al", "Al", "Al", "Al", "Al", "Al", "Al", "Al", "Al", "Al", "Al", "Al", "Al", "Al", "Al", "Al", "Al", "Al", "Al", "Al", "Al", "Al", "Al", "Al", "Al", "Al", "Al", "Al", "Al", "Al", "Al", "Al", "Al", "Al", "Al", "Al", "Al", "Al", "Al", "Al", "Al", "Al", "Al", "Al", "Al", "Os"], "cell": [[7.9864, 0.0, 0.0], [0.0, 8.929067, 0.0], [1.963323, -0.967316, 20.647925]], "positions": [[3.974148, 8.022798, 16.33188], [3.968113, 5.359361, 17.026576], [1.966462, 7.125562, 17.937493], [1.968712, 4.489633, 18.890267], [3.968928, 6.260528, 19.761399], [9.954012, -0.87031, 20.602919], [2.026061, 1.918058, 0.867396], [3.997234, 3.67511, 1.768123], [3.993954, 0.988209, 2.69553], [1.996945, 2.774364, 3.577379], [1.933879, 0.170059, 4.309974], [1.981463, 6.17603, 15.061578], [3.983397, 7.944059, 13.796334], [1.986456, 0.819688, 13.112508], [1.989183, 7.04446, 12.153432], [3.986705, -0.066343, 11.25017], [7.982069, 6.132762, 10.422015], [2.022132, 7.923124, 9.495362], [3.994035, 0.835638, 8.66487], [3.994731, 6.931443, 7.476778], [2.23768, -0.065948, 6.889273], [3.996912, 1.766554, 5.571193], [5.959345, 3.56936, 16.338258], [5.964815, 0.897637, 17.011503], [3.963964, 2.669637, 17.950166], [3.970953, 0.022607, 18.883934], [5.962697, 1.804066, 19.732543], [3.976999, 3.614954, 20.659032], [3.996697, 6.378305, 0.996569], [5.993975, 8.140703, 1.779886], [5.976282, 5.508834, 2.776735], [3.993156, 7.262938, 3.919507], [3.993963, 4.523865, 4.364987], [3.973466, 1.707324, 15.057678], [5.980888, 3.49288, 13.799919], [3.984315, 5.287938, 13.082764], [3.987116, 2.571392, 12.171883], [5.982317, 4.400078, 11.227283], [1.967299, 1.689147, 10.360439], [3.991256, 3.449909, 9.52237], [5.978312, 5.244022, 8.531183], [5.964013, 2.583998, 7.640749], [3.994805, 4.286072, 6.897361], [6.192036, 6.292322, 5.651621], [7.953044, 8.023971, 16.319096], [7.960447, 5.358052, 17.01553], [5.965122, 7.127909, 17.961913], [5.963669, 4.496295, 18.916532], [7.955025, 6.259288, 19.757938], [5.961543, -0.877199, 20.65679], [5.968808, 1.917455, 0.865589], [7.989927, 3.720894, 1.724231], [7.988467, 1.063178, 2.55191], [5.992753, 2.773336, 3.57578], [6.047843, 0.169418, 4.307505], [5.964933, 6.17734, 15.065132], [7.976768, 7.966873, 13.777165], [5.979408, 0.819279, 13.111748], [5.982007, 7.044908, 12.152366], [7.980772, -0.074064, 11.169395], [3.989483, 6.154908, 10.308295], [5.959164, 7.924061, 9.494258], [7.986187, 0.761332, 8.320063], [7.985047, 6.927285, 7.81537], [5.750843, -0.067099, 6.88637], [7.987712, 1.940099, 5.535203], [1.974104, 3.562939, 16.326297], [1.970684, 0.891202, 17.000485], [7.960682, 2.671342, 17.945219], [7.954403, 0.02217, 18.879605], [1.967575, 1.804585, 19.725221], [7.945935, 3.614644, 20.657379], [7.990811, 6.365706, 0.891364], [1.998166, 8.141367, 1.782733], [2.013524, 5.509776, 2.78011], [7.984864, 7.217558, 3.577949], [7.985202, 4.503703, 4.327248], [7.966353, 1.714445, 15.056212], [1.9865, 3.494381, 13.790675], [7.974724, 5.2803, 13.138842], [7.978579, 2.572484, 12.153988], [1.993225, 4.401216, 11.223092], [6.011101, 1.689589, 10.36177], [7.983991, 3.443738, 9.48567], [2.006906, 5.244593, 8.52696], [2.023693, 2.584752, 7.640614], [7.985666, 4.315932, 6.89548], [1.793608, 6.295455, 5.651307], [7.986461, 8.336071, 5.823747]]}, "relaxed_by_dft_angstrom": {"symbols": ["Al", "Al", "Al", "Al", "Al", "Al", "Al", "Al", "Al", "Al", "Al", "Al", "Al", "Al", "Al", "Al", "Al", "Al", "Al", "Al", "Al", "Al", "Al", "Al", "Al", "Al", "Al", "Al", "Al", "Al", "Al", "Al", "Al", "Al", "Al", "Al", "Al", "Al", "Al", "Al", "Al", "Al", "Al", "Al", "Al", "Al", "Al", "Al", "Al", "Al", "Al", "Al", "Al", "Al", "Al", "Al", "Al", "Al", "Al", "Al", "Al", "Al", "Al", "Al", "Al", "Al", "Al", "Al", "Al", "Al", "Al", "Al", "Al", "Al", "Al", "Al", "Al", "Al", "Al", "Al", "Al", "Al", "Al", "Al", "Al", "Al", "Al", "Al", "Os"], "cell": [[7.9864, 0.0, 0.0], [0.0, 8.929067, 0.0], [1.963323, -0.967316, 20.647925]], "positions": [[3.970239, 8.017785, 16.329945], [3.966006, 5.360216, 17.025879], [1.967842, 7.137708, 17.946588], [1.970559, 4.500817, 18.8826], [3.972587, 6.265801, 19.752042], [9.953521, -0.864998, 20.616078], [2.0098, 1.909625, 0.866296], [3.996684, 3.66378, 1.756948], [3.996358, 1.006602, 2.674022], [2.004464, 2.77631, 3.579875], [1.977346, 0.153461, 4.313321], [1.983195, 6.170323, 15.066402], [3.98122, 7.941802, 13.79568], [1.987572, 0.814376, 13.121558], [1.988478, 7.042775, 12.162293], [3.985325, -0.062101, 11.246105], [7.980142, 6.13644, 10.427784], [2.019101, 7.923271, 9.512148], [3.988587, 0.830402, 8.661211], [3.990732, 6.94871, 7.554621], [2.218579, -0.06677, 6.902062], [3.990657, 1.776653, 5.591504], [5.959259, 3.564624, 16.341317], [5.963536, 0.891152, 17.012562], [3.962332, 2.676031, 17.949755], [3.971032, 0.029222, 18.880362], [5.96285, 1.802426, 19.728561], [3.971828, 3.608581, 20.64627], [3.997145, 6.369114, 0.959105], [5.993955, 8.136364, 1.758356], [5.986356, 5.483297, 2.739584], [3.993559, 7.247438, 3.788324], [3.997312, 4.546156, 4.361829], [3.975044, 1.693307, 15.061948], [5.984931, 3.488521, 13.807008], [3.984937, 5.28642, 13.086839], [3.986759, 2.566578, 12.18581], [5.987769, 4.394057, 11.231314], [1.965263, 1.685759, 10.372067], [3.988242, 3.441285, 9.53595], [5.978816, 5.242632, 8.543016], [5.959166, 2.583646, 7.660399], [3.989387, 4.306482, 6.899205], [6.179405, 6.328793, 5.635953], [7.959331, 8.031289, 16.31946], [7.965997, 5.363238, 17.014115], [5.9667, 7.129016, 17.948541], [5.962218, 4.499379, 18.911715], [7.952075, 6.265666, 19.746884], [5.962969, -0.875669, 20.651408], [5.985596, 1.908162, 0.865578], [7.991121, 3.684229, 1.727014], [7.989996, 1.034953, 2.606226], [5.988193, 2.776371, 3.576771], [6.012383, 0.153646, 4.310392], [5.969902, 6.177876, 15.072962], [7.980282, 7.954149, 13.78136], [5.97964, 0.813922, 13.124389], [5.982706, 7.04416, 12.162716], [7.980719, -0.068845, 11.189398], [3.987859, 6.148254, 10.341919], [5.957122, 7.922996, 9.510544], [7.983742, 0.75012, 8.353457], [7.981983, 6.944674, 7.812618], [5.762767, -0.065895, 6.900027], [7.99164, 1.965988, 5.523224], [1.976237, 3.566304, 16.323423], [1.974704, 0.899716, 17.00162], [7.964461, 2.677832, 17.940991], [7.955647, 0.033365, 18.878467], [1.968412, 1.812059, 19.720643], [7.951746, 3.608572, 20.64599], [7.991575, 6.352369, 0.873259], [2.000395, 8.136093, 1.76111], [2.00713, 5.482453, 2.741754], [7.988805, 7.217816, 3.536071], [7.989326, 4.521479, 4.32614], [7.971815, 1.712603, 15.059029], [1.982958, 3.489468, 13.794586], [7.9757, 5.279006, 13.142224], [7.977234, 2.572967, 12.16561], [1.984952, 4.396471, 11.229283], [6.009415, 1.684564, 10.371772], [7.9811, 3.433306, 9.494442], [1.9984, 5.24421, 8.543865], [2.019873, 2.584321, 7.658355], [7.982785, 4.329815, 6.895278], [1.807243, 6.331369, 5.635872], [7.984877, 8.359582, 5.787963]]}}, {"cell": "Σ5(210) tilt boundary with one Os", "site": "in place of one Al, 0.6 Å from site 1, with like sites only 2.54 Å apart, 9 neighbours at 2.50–2.61 Å and the next at 3.65", "energy_from_the_grain_eV": -0.332, "k_mesh": [6, 6, 3], "energy_eV": -58409.064942385725, "stress_GPa": [[0.9489, -0.0163, -0.0527], [-0.0163, 1.3897, -0.8408], [-0.0527, -0.8408, 0.6807]], "total_site_moment_bohr_magnetons": 0.0, "start_made_by": "relaxation in the learned potential PET-OMat", "start_angstrom": {"symbols": ["Al", "Al", "Al", "Al", "Al", "Al", "Al", "Al", "Al", "Al", "Al", "Al", "Os", "Al", "Al", "Al", "Al", "Al", "Al", "Al", "Al", "Al", "Al", "Al", "Al", "Al", "Al", "Al", "Al", "Al", "Al", "Al", "Al", "Al", "Al", "Al", "Al", "Al", "Al", "Al", "Al", "Al", "Al", "Al", "Al", "Al", "Al", "Al", "Al", "Al", "Al", "Al", "Al", "Al", "Al", "Al", "Al", "Al", "Al", "Al", "Al", "Al", "Al", "Al", "Al", "Al", "Al", "Al", "Al", "Al", "Al", "Al", "Al", "Al", "Al", "Al", "Al", "Al", "Al", "Al", "Al", "Al", "Al", "Al", "Al", "Al", "Al", "Al"], "cell": [[7.9864, 0.0, 0.0], [0.0, 8.929067, 0.0], [1.963323, -0.967316, 20.647925]], "positions": [[3.980139, 8.317379, 15.996682], [3.9745, 5.554501, 17.002446], [2.029237, 7.295981, 17.842062], [1.970521, 4.599124, 18.889407], [3.972606, 6.359516, 19.720994], [9.964398, -0.808867, 20.60469], [2.008108, 1.92078, 0.860879], [4.003437, 3.668046, 1.754004], [3.999517, 0.99711, 2.697669], [2.002252, 2.739539, 3.629244], [1.99564, 0.070188, 4.352963], [2.019802, 6.39003, 15.012393], [3.976157, 7.448997, 13.663494], [2.35675, 0.514033, 13.822561], [1.971864, 6.913199, 12.191531], [3.979712, -0.205758, 11.428233], [7.97532, 6.055311, 10.376719], [2.036433, 7.83731, 9.532317], [3.985304, 0.727934, 8.570429], [3.988462, 6.989667, 7.56989], [1.991915, -0.131467, 6.909572], [3.994022, 1.763707, 5.62143], [5.996355, 3.84478, 16.289667], [5.963281, 1.069702, 16.903904], [3.97311, 2.839218, 17.955354], [3.972895, 0.128551, 18.773737], [5.971048, 1.870545, 19.698115], [3.972811, 3.650396, 20.659516], [4.006894, 6.399494, 0.898408], [5.997475, 8.146908, 1.748394], [5.995284, 5.465479, 2.696434], [3.998497, 7.207366, 3.652743], [3.999142, 4.524227, 4.349101], [3.973963, 2.298471, 15.259223], [6.043864, 3.319079, 13.769273], [3.975924, 5.016354, 13.111024], [3.980157, 2.402911, 12.211247], [5.989752, 4.257469, 11.227516], [2.020547, 1.570031, 10.428523], [3.984801, 3.349168, 9.486749], [5.992002, 5.211754, 8.535506], [5.992523, 2.524867, 7.598831], [3.987422, 4.316657, 6.897644], [5.999257, 6.253997, 5.60498], [7.970279, 8.143894, 16.253882], [7.967659, 5.535038, 16.993265], [5.920107, 7.294374, 17.843986], [5.97641, 4.599552, 18.892127], [7.965784, 6.370217, 19.698924], [5.965616, -0.806619, 20.603508], [5.999783, 1.926921, 0.878652], [7.995819, 3.669708, 1.748113], [7.994283, 0.998296, 2.689508], [5.994478, 2.739336, 3.633727], [5.996204, 0.067525, 4.35221], [5.928006, 6.380585, 15.010949], [7.969259, 8.049203, 13.707077], [5.593838, 0.515981, 13.817118], [5.983957, 6.910473, 12.192661], [7.97532, -0.168815, 11.190949], [3.982304, 6.017116, 10.334828], [5.932112, 7.836765, 9.533638], [7.979291, 0.755593, 8.548258], [7.980604, 7.012215, 7.62683], [5.983121, -0.131552, 6.910371], [7.987194, 1.798295, 5.591397], [1.955473, 3.848594, 16.283004], [1.989789, 1.071663, 16.897207], [7.969268, 2.787968, 17.882735], [7.968304, 0.120451, 18.817369], [1.975062, 1.869464, 19.69727], [7.964218, 3.646035, 20.625318], [7.993746, 6.39888, 0.894306], [2.008127, 8.144966, 1.752607], [2.00571, 5.468672, 2.708928], [7.991006, 7.208135, 3.636826], [7.987535, 4.527031, 4.339567], [7.967161, 1.764343, 15.017728], [1.909403, 3.313028, 13.764128], [7.973322, 5.264336, 13.221716], [7.969829, 2.393463, 12.15038], [1.97338, 4.258468, 11.225688], [5.943859, 1.568975, 10.42636], [7.977971, 3.383297, 9.477943], [1.979617, 5.212598, 8.534933], [1.98342, 2.525217, 7.599819], [7.98065, 4.349847, 6.887736], [1.989115, 6.252057, 5.608442]]}, "relaxed_by_dft_angstrom": {"symbols": ["Al", "Al", "Al", "Al", "Al", "Al", "Al", "Al", "Al", "Al", "Al", "Al", "Os", "Al", "Al", "Al", "Al", "Al", "Al", "Al", "Al", "Al", "Al", "Al", "Al", "Al", "Al", "Al", "Al", "Al", "Al", "Al", "Al", "Al", "Al", "Al", "Al", "Al", "Al", "Al", "Al", "Al", "Al", "Al", "Al", "Al", "Al", "Al", "Al", "Al", "Al", "Al", "Al", "Al", "Al", "Al", "Al", "Al", "Al", "Al", "Al", "Al", "Al", "Al", "Al", "Al", "Al", "Al", "Al", "Al", "Al", "Al", "Al", "Al", "Al", "Al", "Al", "Al", "Al", "Al", "Al", "Al", "Al", "Al", "Al", "Al", "Al", "Al"], "cell": [[7.9864, 0.0, 0.0], [0.0, 8.929067, 0.0], [1.963323, -0.967316, 20.647925]], "positions": [[3.976308, 8.302085, 16.018739], [3.974124, 5.546178, 17.040746], [2.017485, 7.298085, 17.870453], [1.966898, 4.609795, 18.891952], [3.972763, 6.371016, 19.736141], [9.961715, -0.791682, 20.612139], [2.007698, 1.939967, 0.874551], [4.003297, 3.690889, 1.755029], [3.998751, 1.029026, 2.697816], [1.999312, 2.769635, 3.637672], [2.000418, 0.098964, 4.345543], [2.032004, 6.366932, 15.02037], [3.978162, 7.461951, 13.666338], [2.318213, 0.494967, 13.796249], [1.983487, 6.908939, 12.173675], [3.981053, -0.216468, 11.399933], [7.975117, 6.050115, 10.367909], [2.024023, 7.820963, 9.523881], [3.98435, 0.705043, 8.562226], [3.987001, 6.963821, 7.573838], [1.989734, -0.150602, 6.902171], [3.992395, 1.752028, 5.621264], [5.990987, 3.834857, 16.276119], [5.964553, 1.073707, 16.929049], [3.972196, 2.850032, 17.96095], [3.97308, 0.144974, 18.788], [5.970115, 1.887084, 19.705847], [3.97203, 3.669591, 20.656368], [4.008677, 6.415303, 0.902476], [5.996493, 8.168498, 1.755347], [5.997568, 5.494115, 2.694422], [4.002623, 7.237879, 3.655851], [3.999247, 4.560337, 4.333885], [3.976546, 2.221731, 15.261529], [6.029386, 3.286607, 13.754095], [3.978413, 5.036707, 13.068675], [3.980953, 2.399343, 12.195897], [5.988635, 4.263781, 11.213643], [2.015495, 1.564819, 10.409863], [3.98382, 3.339988, 9.480191], [5.985196, 5.186303, 8.517656], [5.990401, 2.496899, 7.611154], [3.982894, 4.278922, 6.877125], [5.997703, 6.262237, 5.613529], [7.968729, 8.145934, 16.249244], [7.967062, 5.537338, 17.011603], [5.930574, 7.30039, 17.873278], [5.977284, 4.611417, 18.890601], [7.963866, 6.376975, 19.713874], [5.966269, -0.792059, 20.615684], [5.998314, 1.945209, 0.880971], [7.994806, 3.69299, 1.749131], [7.996091, 1.024714, 2.688324], [5.999504, 2.775676, 3.638591], [5.996838, 0.104494, 4.345665], [5.922097, 6.367406, 15.020977], [7.971238, 7.967008, 13.70759], [5.637831, 0.496537, 13.790492], [5.975772, 6.906976, 12.174999], [7.974359, -0.17031, 11.211457], [3.983115, 6.012507, 10.318287], [5.942499, 7.821004, 9.524213], [7.979109, 0.724956, 8.55827], [7.980619, 6.985319, 7.632436], [5.983027, -0.152087, 6.90393], [7.988722, 1.794622, 5.603367], [1.956567, 3.831875, 16.274209], [1.985548, 1.070127, 16.932884], [7.96773, 2.798655, 17.887784], [7.966495, 0.128973, 18.826901], [1.973463, 1.886748, 19.710543], [7.963025, 3.665138, 20.629027], [7.990582, 6.416188, 0.901752], [2.00785, 8.165294, 1.756692], [2.004228, 5.496754, 2.704101], [7.988794, 7.241674, 3.650654], [7.991917, 4.565687, 4.333543], [7.971949, 1.751456, 15.038144], [1.927962, 3.286532, 13.75268], [7.972616, 5.237886, 13.193169], [7.973131, 2.401098, 12.138506], [1.974741, 4.265259, 11.212303], [5.948819, 1.564028, 10.408302], [7.976556, 3.36884, 9.47565], [1.984113, 5.186453, 8.520164], [1.983214, 2.494978, 7.616043], [7.981965, 4.321147, 6.878134], [1.990184, 6.258104, 5.613012]]}}, {"cell": "Σ5(210) tilt boundary with one Os", "site": "in place of one Al, 0.5 Å from site 1, with like sites only 2.54 Å apart, 9 neighbours at 2.50–2.61 Å and the next at 3.64", "energy_from_the_grain_eV": -0.33, "k_mesh": [6, 6, 3], "energy_eV": -58409.07333187899, "stress_GPa": [[1.114, -0.0067, -0.0364], [-0.0067, 1.3532, 0.6414], [-0.0364, 0.6414, 0.5394]], "total_site_moment_bohr_magnetons": 0.0, "start_made_by": "relaxation in the learned potential PET-OMat", "start_angstrom": {"symbols": ["Al", "Al", "Al", "Al", "Al", "Al", "Al", "Al", "Al", "Al", "Al", "Al", "Al", "Al", "Al", "Al", "Al", "Al", "Al", "Al", "Al", "Al", "Al", "Al", "Al", "Al", "Al", "Al", "Al", "Al", "Al", "Al", "Al", "Al", "Al", "Al", "Al", "Al", "Al", "Al", "Al", "Al", "Al", "Al", "Al", "Al", "Al", "Al", "Al", "Al", "Al", "Al", "Al", "Al", "Os", "Al", "Al", "Al", "Al", "Al", "Al", "Al", "Al", "Al", "Al", "Al", "Al", "Al", "Al", "Al", "Al", "Al", "Al", "Al", "Al", "Al", "Al", "Al", "Al", "Al", "Al", "Al", "Al", "Al", "Al", "Al", "Al", "Al"], "cell": [[7.9864, 0.0, 0.0], [0.0, 8.929067, 0.0], [1.963323, -0.967316, 20.647925]], "positions": [[3.969587, 8.054964, 16.321331], [3.969624, 5.394586, 17.019207], [1.973073, 7.190173, 17.981853], [1.976255, 4.558427, 18.916899], [3.966745, 6.328977, 19.775569], [9.915362, -0.779305, 20.732034], [2.001241, 1.988279, 0.964011], [3.989856, 3.782409, 1.797506], [3.986921, 1.121005, 2.772488], [1.997102, 2.7534, 3.809949], [1.997712, -0.037986, 4.27578], [1.974047, 6.176963, 15.03646], [3.987489, 7.923331, 13.763675], [1.986996, 0.777101, 13.051095], [1.989845, 6.991736, 12.108416], [3.988881, -0.140315, 11.144459], [7.98334, 6.09168, 10.274531], [1.994868, 7.84196, 9.387987], [4.044442, 0.683292, 8.422731], [4.00631, 6.911102, 7.46962], [1.998934, -0.16566, 6.821749], [4.031965, 1.595263, 5.580259], [5.972226, 3.598189, 16.325626], [5.966742, 0.931971, 17.022575], [3.967043, 2.713638, 17.959849], [3.968394, 0.068233, 18.936592], [5.952401, 1.86904, 19.763077], [3.965631, 3.666144, 20.670549], [4.035583, 6.475531, 0.993827], [5.991538, 8.24759, 1.987296], [5.990588, 5.622107, 2.778262], [4.372179, 7.497681, 4.377874], [3.921497, 4.710567, 4.324699], [3.973558, 1.70421, 15.035203], [5.980212, 3.455236, 13.776822], [3.987617, 5.25158, 13.06081], [3.982224, 2.523317, 12.118288], [5.983883, 4.337706, 11.196968], [1.992555, 1.594234, 10.277546], [3.98395, 3.366181, 9.45571], [5.988758, 5.1376, 8.52506], [5.989326, 2.433631, 7.568099], [3.968453, 4.134022, 6.837082], [5.990554, 5.702139, 5.817647], [7.962742, 8.051977, 16.315155], [7.964244, 5.404133, 17.044483], [5.963302, 7.189484, 17.98028], [5.960256, 4.558817, 18.918898], [7.96047, 6.349041, 19.790606], [6.003352, -0.778651, 20.73051], [5.995227, 2.022955, 0.913492], [7.999017, 3.782239, 1.79928], [7.995482, 1.118213, 2.772847], [5.991533, 3.002413, 3.695102], [5.98848, 0.561741, 4.234229], [5.976258, 6.174974, 15.037204], [7.971019, 7.92378, 13.759123], [5.979038, 0.780023, 13.050929], [5.98131, 7.00282, 12.082272], [7.979486, -0.140544, 11.142688], [3.98841, 6.090956, 10.275862], [5.987615, 7.83745, 9.345675], [7.933603, 0.682007, 8.422474], [7.975574, 6.910918, 7.468634], [5.991215, -0.331709, 6.562258], [7.950641, 1.595704, 5.581784], [1.967019, 3.597615, 16.317862], [1.974555, 0.931551, 17.021938], [7.962619, 2.723882, 17.972612], [7.961374, 0.086331, 18.899555], [1.982055, 1.868175, 19.763574], [7.959995, 3.697755, 20.671539], [7.952471, 6.476414, 0.996462], [2.002766, 8.214432, 1.762624], [1.998354, 5.639064, 2.719804], [7.607982, 7.499517, 4.380671], [8.056172, 4.714959, 4.326909], [7.970345, 1.701867, 15.032318], [1.985523, 3.464229, 13.764688], [7.971918, 5.251827, 13.056224], [7.981724, 2.522258, 12.118101], [1.991219, 4.340438, 11.163436], [5.985214, 1.606383, 10.29986], [7.990899, 3.365518, 9.456221], [1.995665, 5.185888, 8.450642], [1.996165, 2.445943, 7.554007], [8.011536, 4.134151, 6.838496], [2.001107, 6.236446, 5.579011]]}, "relaxed_by_dft_angstrom": {"symbols": ["Al", "Al", "Al", "Al", "Al", "Al", "Al", "Al", "Al", "Al", "Al", "Al", "Al", "Al", "Al", "Al", "Al", "Al", "Al", "Al", "Al", "Al", "Al", "Al", "Al", "Al", "Al", "Al", "Al", "Al", "Al", "Al", "Al", "Al", "Al", "Al", "Al", "Al", "Al", "Al", "Al", "Al", "Al", "Al", "Al", "Al", "Al", "Al", "Al", "Al", "Al", "Al", "Al", "Al", "Os", "Al", "Al", "Al", "Al", "Al", "Al", "Al", "Al", "Al", "Al", "Al", "Al", "Al", "Al", "Al", "Al", "Al", "Al", "Al", "Al", "Al", "Al", "Al", "Al", "Al", "Al", "Al", "Al", "Al", "Al", "Al", "Al", "Al"], "cell": [[7.9864, 0.0, 0.0], [0.0, 8.929067, 0.0], [1.963323, -0.967316, 20.647925]], "positions": [[3.971053, 8.074603, 16.303408], [3.969372, 5.419195, 17.034941], [1.976929, 7.219823, 17.977003], [1.968844, 4.582635, 18.91519], [3.965568, 6.357706, 19.790985], [9.930334, -0.783701, 20.717047], [2.002996, 1.96435, 0.934004], [3.982913, 3.743689, 1.796502], [3.998419, 1.095558, 2.743966], [2.001137, 2.785789, 3.734622], [2.00008, 0.069106, 4.287725], [1.978933, 6.184592, 15.038873], [3.990633, 7.898787, 13.750167], [1.98733, 0.762647, 13.062725], [1.987529, 6.9838, 12.102165], [3.98733, -0.153354, 11.140844], [7.981967, 6.075045, 10.289146], [1.990181, 7.836753, 9.405212], [4.030369, 0.676686, 8.452063], [3.999754, 6.902309, 7.512399], [1.992669, -0.176005, 6.824512], [4.037723, 1.622526, 5.587834], [5.964385, 3.622573, 16.313734], [5.957576, 0.954583, 17.019587], [3.967682, 2.740145, 17.962501], [3.968415, 0.094731, 18.920654], [5.961457, 1.886946, 19.758493], [3.965002, 3.666278, 20.666656], [4.02942, 6.448871, 0.98189], [5.996331, 8.22399, 1.965502], [5.994217, 5.599335, 2.771201], [4.336777, 7.505368, 4.359519], [3.937425, 4.72756, 4.324327], [3.972829, 1.709512, 15.028448], [5.978145, 3.439547, 13.769559], [3.990029, 5.239042, 13.05269], [3.979462, 2.50439, 12.12423], [5.983616, 4.322111, 11.195172], [1.990509, 1.595548, 10.296522], [3.983573, 3.353197, 9.461083], [5.986283, 5.1141, 8.526684], [5.987034, 2.428386, 7.613096], [3.968782, 4.136082, 6.834452], [5.98996, 5.761641, 5.830651], [7.960006, 8.075979, 16.312425], [7.964087, 5.431641, 17.040826], [5.958617, 7.215086, 17.979473], [5.966184, 4.582565, 18.918961], [7.960914, 6.355607, 19.790359], [5.988721, -0.784587, 20.71673], [5.994664, 1.998476, 0.906885], [8.007678, 3.744725, 1.797306], [7.990276, 1.097936, 2.745103], [5.995501, 2.970045, 3.641449], [5.993299, 0.53829, 4.237802], [5.976475, 6.177167, 15.032742], [7.974682, 7.908593, 13.756509], [5.98333, 0.766747, 13.043372], [5.985185, 6.989427, 12.095172], [7.980633, -0.150942, 11.145814], [3.986323, 6.07113, 10.285994], [5.986132, 7.815631, 9.368351], [7.940233, 0.677688, 8.456378], [7.974455, 6.9008, 7.51022], [5.987177, -0.319298, 6.590319], [7.94418, 1.620113, 5.590984], [1.973942, 3.627411, 16.310213], [1.981211, 0.953165, 17.016385], [7.961527, 2.759546, 17.953339], [7.958823, 0.11295, 18.892728], [1.971956, 1.886077, 19.755674], [7.959993, 3.680348, 20.677736], [7.961081, 6.448516, 0.980581], [1.999906, 8.183194, 1.79379], [2.001608, 5.604087, 2.708414], [7.647977, 7.506404, 4.363049], [8.049496, 4.730143, 4.321954], [7.976255, 1.704075, 15.028934], [1.990157, 3.448281, 13.76019], [7.973131, 5.241875, 13.065473], [7.985997, 2.514356, 12.124237], [1.98986, 4.325364, 11.162252], [5.985019, 1.595402, 10.321401], [7.986028, 3.353518, 9.460876], [1.991, 5.174789, 8.452979], [1.992621, 2.435162, 7.584677], [8.005292, 4.132777, 6.830208], [1.997851, 6.258583, 5.601158]]}}, {"cell": "clean Σ9(221) tilt boundary", "dft_version": "0.2.0", "k_mesh": [6, 6, 2], "energy_eV": -51873.95274300951, "stress_GPa": [[0.6653, -0.0, -0.0], [-0.0, 0.4298, -0.0756], [-0.0, -0.0756, -0.1205]], "total_site_moment_bohr_magnetons": 0.0, "start_made_by": "relaxation in the learned potential PET-OMat", "start_angstrom": {"symbols": ["Al", "Al", "Al", "Al", "Al", "Al", "Al", "Al", "Al", "Al", "Al", "Al", "Al", "Al", "Al", "Al", "Al", "Al", "Al", "Al", "Al", "Al", "Al", "Al", "Al", "Al", "Al", "Al", "Al", "Al", "Al", "Al", "Al", "Al", "Al", "Al", "Al", "Al", "Al", "Al", "Al", "Al", "Al", "Al", "Al", "Al", "Al", "Al", "Al", "Al", "Al", "Al", "Al", "Al", "Al", "Al", "Al", "Al", "Al", "Al", "Al", "Al", "Al", "Al", "Al", "Al", "Al", "Al", "Al", "Al", "Al", "Al", "Al", "Al", "Al", "Al", "Al", "Al", "Al", "Al", "Al", "Al", "Al", "Al", "Al", "Al", "Al", "Al", "Al", "Al", "Al", "Al", "Al", "Al", "Al", "Al"], "cell": [[8.470856, 0.0, 0.0], [0.0, 8.470856, 0.0], [-0.0, -1.976533, 22.169873]], "positions": [[0.696981, 6.234235, 17.330133], [2.10879, 0.186205, 16.924385], [0.696981, 1.96728, 18.621892], [2.10879, 4.391044, 18.980704], [0.696981, -1.683618, 19.920353], [2.10879, 0.587889, 20.543976], [0.696981, 2.988031, 21.191383], [2.10879, 5.304702, 21.759375], [0.696981, 1.185464, 0.437215], [2.10879, 3.502134, 1.005208], [0.696981, 5.902277, 1.652615], [2.10879, 8.173784, 2.276238], [0.696981, 2.099122, 3.215887], [2.10879, 4.522885, 3.574698], [0.696981, 6.30396, 5.272205], [2.10879, 0.255931, 4.866457], [0.696981, 2.575184, 16.034259], [2.10879, 4.859469, 15.412936], [0.696981, -1.197228, 14.764753], [2.10879, 1.113983, 14.130154], [0.696981, 3.473735, 13.374828], [2.10879, 5.840253, 12.779496], [0.696981, -0.286709, 12.099228], [2.10879, 2.048191, 11.437266], [0.696981, 4.441974, 10.759324], [2.10879, 6.776875, 10.097363], [0.696981, 0.649913, 9.417095], [2.10879, 3.016431, 8.821762], [0.696981, 5.376183, 8.066436], [2.10879, 7.687393, 7.431838], [0.696981, 1.630697, 6.783655], [2.10879, 3.914982, 6.162332], [3.5206, 6.234235, 17.330133], [4.932409, 0.186205, 16.924385], [3.5206, 1.96728, 18.621892], [4.932409, 4.391044, 18.980704], [3.5206, -1.683618, 19.920353], [4.932409, 0.587889, 20.543976], [3.5206, 2.988031, 21.191383], [4.932409, 5.304702, 21.759375], [3.5206, 1.185464, 0.437215], [4.932409, 3.502134, 1.005208], [3.5206, 5.902277, 1.652615], [4.932409, 8.173784, 2.276238], [3.5206, 2.099122, 3.215887], [4.932409, 4.522885, 3.574698], [3.5206, 6.30396, 5.272205], [4.932409, 0.255931, 4.866457], [3.5206, 2.575184, 16.034259], [4.932409, 4.859469, 15.412936], [3.5206, -1.197228, 14.764753], [4.932409, 1.113983, 14.130154], [3.5206, 3.473735, 13.374828], [4.932409, 5.840253, 12.779496], [3.5206, -0.286709, 12.099228], [4.932409, 2.048191, 11.437266], [3.5206, 4.441974, 10.759324], [4.932409, 6.776875, 10.097363], [3.5206, 0.649913, 9.417095], [4.932409, 3.016431, 8.821762], [3.5206, 5.376183, 8.066436], [4.932409, 7.687393, 7.431838], [3.5206, 1.630697, 6.783655], [4.932409, 3.914982, 6.162332], [6.344218, 6.234235, 17.330133], [7.756028, 0.186205, 16.924385], [6.344218, 1.96728, 18.621892], [7.756028, 4.391044, 18.980704], [6.344218, -1.683618, 19.920353], [7.756028, 0.587889, 20.543976], [6.344218, 2.988031, 21.191383], [7.756028, 5.304702, 21.759375], [6.344218, 1.185464, 0.437215], [7.756028, 3.502134, 1.005208], [6.344218, 5.902277, 1.652615], [7.756028, 8.173784, 2.276238], [6.344218, 2.099122, 3.215887], [7.756028, 4.522885, 3.574698], [6.344218, 6.30396, 5.272205], [7.756028, 0.255931, 4.866457], [6.344218, 2.575184, 16.034259], [7.756028, 4.859469, 15.412936], [6.344218, -1.197228, 14.764753], [7.756028, 1.113983, 14.130154], [6.344218, 3.473735, 13.374828], [7.756028, 5.840253, 12.779496], [6.344218, -0.286709, 12.099228], [7.756028, 2.048191, 11.437266], [6.344218, 4.441974, 10.759324], [7.756028, 6.776875, 10.097363], [6.344218, 0.649913, 9.417095], [7.756028, 3.016431, 8.821762], [6.344218, 5.376183, 8.066436], [7.756028, 7.687393, 7.431838], [6.344218, 1.630697, 6.783655], [7.756028, 3.914982, 6.162332]]}, "relaxed_by_dft_angstrom": {"symbols": ["Al", "Al", "Al", "Al", "Al", "Al", "Al", "Al", "Al", "Al", "Al", "Al", "Al", "Al", "Al", "Al", "Al", "Al", "Al", "Al", "Al", "Al", "Al", "Al", "Al", "Al", "Al", "Al", "Al", "Al", "Al", "Al", "Al", "Al", "Al", "Al", "Al", "Al", "Al", "Al", "Al", "Al", "Al", "Al", "Al", "Al", "Al", "Al", "Al", "Al", "Al", "Al", "Al", "Al", "Al", "Al", "Al", "Al", "Al", "Al", "Al", "Al", "Al", "Al", "Al", "Al", "Al", "Al", "Al", "Al", "Al", "Al", "Al", "Al", "Al", "Al", "Al", "Al", "Al", "Al", "Al", "Al", "Al", "Al", "Al", "Al", "Al", "Al", "Al", "Al", "Al", "Al", "Al", "Al", "Al", "Al"], "cell": [[8.470856, 0.0, 0.0], [0.0, 8.470856, 0.0], [0.0, -1.976533, 22.169873]], "positions": [[0.696981, 6.229001, 17.336479], [2.10879, 0.177222, 16.872557], [0.696981, 1.940327, 18.605692], [2.10879, 4.371226, 19.00581], [0.696981, -1.684727, 19.921226], [2.10879, 0.599334, 20.554629], [0.696981, 2.985345, 21.175423], [2.10879, 5.308832, 21.767718], [0.696981, 1.181334, 0.428872], [2.10879, 3.50482, 1.021167], [0.696981, 5.890831, 1.641961], [2.10879, 8.174893, 2.275364], [0.696981, 2.118939, 3.190781], [2.10879, 4.549839, 3.590899], [0.696981, 6.312944, 5.324033], [2.10879, 0.261165, 4.860111], [0.696981, 2.576846, 16.02574], [2.10879, 4.871409, 15.406802], [0.696981, -1.206397, 14.759712], [2.10879, 1.113511, 14.11714], [0.696981, 3.477314, 13.383515], [2.10879, 5.834682, 12.773413], [0.696981, -0.284554, 12.097152], [2.10879, 2.055143, 11.438552], [0.696981, 4.435023, 10.758039], [2.10879, 6.774719, 10.099438], [0.696981, 0.655483, 9.423177], [2.10879, 3.012851, 8.813076], [0.696981, 5.376655, 8.079451], [2.10879, 7.696562, 7.436878], [0.696981, 1.618757, 6.789789], [2.10879, 3.913319, 6.170851], [3.5206, 6.229001, 17.336479], [4.932409, 0.177222, 16.872557], [3.5206, 1.940327, 18.605692], [4.932409, 4.371226, 19.00581], [3.5206, -1.684727, 19.921226], [4.932409, 0.599334, 20.554629], [3.5206, 2.985345, 21.175423], [4.932409, 5.308832, 21.767718], [3.5206, 1.181334, 0.428872], [4.932409, 3.50482, 1.021167], [3.5206, 5.890831, 1.641961], [4.932409, 8.174893, 2.275364], [3.5206, 2.118939, 3.190781], [4.932409, 4.549839, 3.590899], [3.5206, 6.312944, 5.324033], [4.932409, 0.261165, 4.860111], [3.5206, 2.576846, 16.02574], [4.932409, 4.871409, 15.406802], [3.5206, -1.206397, 14.759712], [4.932409, 1.113511, 14.11714], [3.5206, 3.477314, 13.383515], [4.932409, 5.834682, 12.773413], [3.5206, -0.284554, 12.097152], [4.932409, 2.055143, 11.438552], [3.5206, 4.435023, 10.758039], [4.932409, 6.774719, 10.099438], [3.5206, 0.655483, 9.423177], [4.932409, 3.012851, 8.813076], [3.5206, 5.376655, 8.079451], [4.932409, 7.696562, 7.436878], [3.5206, 1.618757, 6.789789], [4.932409, 3.913319, 6.170851], [6.344218, 6.229001, 17.336479], [7.756028, 0.177222, 16.872557], [6.344218, 1.940327, 18.605692], [7.756028, 4.371226, 19.00581], [6.344218, -1.684727, 19.921226], [7.756028, 0.599334, 20.554629], [6.344218, 2.985345, 21.175423], [7.756028, 5.308832, 21.767718], [6.344218, 1.181334, 0.428872], [7.756028, 3.50482, 1.021167], [6.344218, 5.890831, 1.641961], [7.756028, 8.174893, 2.275364], [6.344218, 2.118939, 3.190781], [7.756028, 4.549839, 3.590899], [6.344218, 6.312944, 5.324033], [7.756028, 0.261165, 4.860111], [6.344218, 2.576846, 16.02574], [7.756028, 4.871409, 15.406802], [6.344218, -1.206397, 14.759712], [7.756028, 1.113511, 14.11714], [6.344218, 3.477314, 13.383515], [7.756028, 5.834682, 12.773413], [6.344218, -0.284554, 12.097152], [7.756028, 2.055143, 11.438552], [6.344218, 4.435023, 10.758039], [7.756028, 6.774719, 10.099438], [6.344218, 0.655483, 9.423177], [7.756028, 3.012851, 8.813076], [6.344218, 5.376655, 8.079451], [7.756028, 7.696562, 7.436878], [6.344218, 1.618757, 6.789789], [7.756028, 3.913319, 6.170851]]}}, {"cell": "Σ9(221) tilt boundary with one Os", "site": "in place of one Al, with the grains slid, 10 neighbours at 2.53–2.74 Å and the next at 3.93", "energy_from_the_grain_eV": -0.292, "k_mesh": [6, 6, 2], "energy_eV": -62732.79475097496, "stress_GPa": [[1.1887, -0.0, -0.0], [-0.0, 0.8258, -0.3456], [-0.0, -0.3456, 0.5347]], "total_site_moment_bohr_magnetons": 0.0, "start_made_by": "relaxation in the learned potential PET-OMat", "start_angstrom": {"symbols": ["Al", "Al", "Al", "Al", "Al", "Al", "Al", "Al", "Al", "Al", "Al", "Al", "Al", "Al", "Al", "Al", "Al", "Al", "Al", "Al", "Al", "Al", "Al", "Al", "Al", "Al", "Al", "Al", "Al", "Al", "Al", "Os", "Al", "Al", "Al", "Al", "Al", "Al", "Al", "Al", "Al", "Al", "Al", "Al", "Al", "Al", "Al", "Al", "Al", "Al", "Al", "Al", "Al", "Al", "Al", "Al", "Al", "Al", "Al", "Al", "Al", "Al", "Al", "Al", "Al", "Al", "Al", "Al", "Al", "Al", "Al", "Al", "Al", "Al", "Al", "Al", "Al", "Al", "Al", "Al", "Al", "Al", "Al", "Al", "Al", "Al", "Al", "Al", "Al", "Al", "Al", "Al", "Al", "Al", "Al", "Al"], "cell": [[8.470856, 0.0, 0.0], [0.0, 8.470856, 0.0], [0.0, -1.976533, 22.169873]], "positions": [[0.697941, 6.745253, 17.472376], [2.109734, 0.543482, 16.747674], [0.699134, 1.866129, 18.729352], [2.109734, 4.293057, 18.286412], [0.704947, -2.487474, 20.038325], [2.109734, -0.029849, 20.374085], [0.705146, 2.305213, 21.362339], [2.109734, 4.581201, 22.017707], [0.706214, 0.485433, 0.427994], [2.109734, 2.808767, 1.066516], [0.714548, 5.126737, 1.949647], [2.109734, 7.477184, 2.470275], [0.692913, 1.452365, 3.04277], [2.109734, 3.660236, 3.947398], [0.754219, 6.112134, 4.808867], [2.109734, 0.089568, 4.959105], [0.698296, 2.958364, 16.129944], [2.109734, 5.308939, 15.519138], [0.702955, -0.840269, 14.754661], [2.109734, 1.544321, 14.133452], [0.700616, 3.918877, 13.487466], [2.109734, 6.220881, 12.760799], [0.703616, 0.156034, 12.119391], [2.109734, 2.532935, 11.490366], [0.704089, 4.839448, 10.707419], [2.109734, 7.22905, 10.13045], [0.688169, 1.194622, 9.471962], [2.109734, 3.429591, 8.677016], [0.745454, 5.876097, 8.030656], [2.109734, 8.323879, 7.589079], [0.745754, 2.098975, 6.404274], [2.109734, 4.431824, 6.334997], [3.521526, 6.745253, 17.472376], [4.930917, 0.540485, 16.747468], [3.520333, 1.866129, 18.729352], [4.932574, 4.293929, 18.289559], [3.51452, -2.487474, 20.038325], [4.930528, -0.036158, 20.349638], [3.514321, 2.305213, 21.362339], [4.92352, 4.586017, 21.977652], [3.513253, 0.485433, 0.427994], [4.934778, 2.796951, 1.016658], [3.504919, 5.126737, 1.949647], [4.92081, 7.484434, 2.418179], [3.526554, 1.452365, 3.04277], [4.972582, 3.682509, 3.713836], [3.465248, 6.112134, 4.808867], [4.930653, 0.041127, 4.979174], [3.521171, 2.958364, 16.129944], [4.931899, 5.306672, 15.520092], [3.516512, -0.840269, 14.754661], [4.930683, 1.540512, 14.141963], [3.518851, 3.918877, 13.487466], [4.925178, 6.228693, 12.797152], [3.515851, 0.156034, 12.119391], [4.934019, 2.524869, 11.507647], [3.515378, 4.839448, 10.707419], [4.925925, 7.203402, 10.183242], [3.531298, 1.194622, 9.471962], [4.96761, 3.411604, 8.804956], [3.474013, 5.876097, 8.030656], [4.916054, 8.184844, 7.59095], [3.473713, 2.098975, 6.404274], [4.860663, 4.367501, 6.271176], [6.345162, 6.743531, 17.472693], [7.759406, 0.540485, 16.747468], [6.345162, 1.864652, 18.716891], [7.757749, 4.293929, 18.289559], [6.345162, -2.485808, 20.039489], [7.759795, -0.036158, 20.349638], [6.345162, 2.309124, 21.328225], [7.766803, 4.586017, 21.977652], [6.345162, 0.476155, 0.422221], [7.755545, 2.796951, 1.016658], [6.345162, 5.162202, 1.833403], [7.769513, 7.484434, 2.418179], [6.345162, 1.403205, 3.029486], [7.717742, 3.682509, 3.713836], [6.345162, 6.067103, 4.643496], [7.75967, 0.041127, 4.979174], [6.345162, 2.957757, 16.130374], [7.758424, 5.306672, 15.520092], [6.345162, -0.83946, 14.758308], [7.75964, 1.540512, 14.141963], [6.345162, 3.917841, 13.498682], [7.765145, 6.228693, 12.797152], [6.345162, 0.153329, 12.130342], [7.756304, 2.524869, 11.507647], [6.345162, 4.860578, 10.781342], [7.764398, 7.203402, 10.183242], [6.345162, 1.117969, 9.475556], [7.722713, 3.411604, 8.804956], [6.345162, 5.822345, 8.095713], [7.774269, 8.184844, 7.59095], [6.345162, 1.995814, 6.550894], [7.82966, 4.367501, 6.271176]]}, "relaxed_by_dft_angstrom": {"symbols": ["Al", "Al", "Al", "Al", "Al", "Al", "Al", "Al", "Al", "Al", "Al", "Al", "Al", "Al", "Al", "Al", "Al", "Al", "Al", "Al", "Al", "Al", "Al", "Al", "Al", "Al", "Al", "Al", "Al", "Al", "Al", "Os", "Al", "Al", "Al", "Al", "Al", "Al", "Al", "Al", "Al", "Al", "Al", "Al", "Al", "Al", "Al", "Al", "Al", "Al", "Al", "Al", "Al", "Al", "Al", "Al", "Al", "Al", "Al", "Al", "Al", "Al", "Al", "Al", "Al", "Al", "Al", "Al", "Al", "Al", "Al", "Al", "Al", "Al", "Al", "Al", "Al", "Al", "Al", "Al", "Al", "Al", "Al", "Al", "Al", "Al", "Al", "Al", "Al", "Al", "Al", "Al", "Al", "Al", "Al", "Al"], "cell": [[8.470856, 0.0, 0.0], [0.0, 8.470856, 0.0], [0.0, -1.976533, 22.169873]], "positions": [[0.699554, 6.753358, 17.463653], [2.109734, 0.560413, 16.788139], [0.698982, 1.880088, 18.744039], [2.109734, 4.304672, 18.223807], [0.704636, -2.518929, 20.024023], [2.109734, -0.07012, 20.388527], [0.707127, 2.301815, 21.368541], [2.109734, 4.583057, 22.017647], [0.704743, 0.484523, 0.415361], [2.109734, 2.809402, 1.058901], [0.710104, 5.14066, 1.939299], [2.109734, 7.489984, 2.469803], [0.690332, 1.425805, 3.051975], [2.109734, 3.637075, 3.929128], [0.755611, 6.115514, 4.69961], [2.109734, 0.131288, 4.977752], [0.697776, 2.952668, 16.134212], [2.109734, 5.298878, 15.513702], [0.701791, -0.827552, 14.766551], [2.109734, 1.540159, 14.142211], [0.70126, 3.910584, 13.478742], [2.109734, 6.231422, 12.776628], [0.703323, 0.150667, 12.119802], [2.109734, 2.51773, 11.476071], [0.701369, 4.851764, 10.732555], [2.109734, 7.231294, 10.136712], [0.694103, 1.179958, 9.449147], [2.109734, 3.457794, 8.701462], [0.744597, 5.857803, 8.058993], [2.109734, 8.276771, 7.574815], [0.739789, 2.136459, 6.491891], [2.109734, 4.463847, 6.321982], [3.519913, 6.753358, 17.463653], [4.933637, 0.556066, 16.791128], [3.520485, 1.880088, 18.744039], [4.930031, 4.304897, 18.224483], [3.514831, -2.518929, 20.024023], [4.927451, -0.074444, 20.369622], [3.51234, 2.301815, 21.368541], [4.926456, 4.584926, 21.982912], [3.514725, 0.484523, 0.415361], [4.937398, 2.798346, 1.008192], [3.509363, 5.14066, 1.939299], [4.926399, 7.487475, 2.434247], [3.529135, 1.425805, 3.051975], [4.970213, 3.651511, 3.709402], [3.463856, 6.115514, 4.69961], [4.927714, 0.077903, 4.999394], [3.521692, 2.952668, 16.134212], [4.93159, 5.297057, 15.516491], [3.517676, -0.827552, 14.766551], [4.928107, 1.538161, 14.147659], [3.518208, 3.910584, 13.478742], [4.927806, 6.238082, 12.806028], [3.516144, 0.150667, 12.119802], [4.932507, 2.508173, 11.494084], [3.518098, 4.851764, 10.732555], [4.927167, 7.207122, 10.172758], [3.525364, 1.179958, 9.449147], [4.961621, 3.417811, 8.812889], [3.474871, 5.857803, 8.058993], [4.92452, 8.164442, 7.585937], [3.479678, 2.136459, 6.491891], [4.844826, 4.407666, 6.258502], [6.345162, 6.746196, 17.46017], [7.756686, 0.556066, 16.791128], [6.345162, 1.887459, 18.737934], [7.760292, 4.304897, 18.224483], [6.345162, -2.521725, 20.025114], [7.762872, -0.074444, 20.369622], [6.345162, 2.309638, 21.341885], [7.763867, 4.584926, 21.982912], [6.345162, 0.474756, 0.411677], [7.752925, 2.798346, 1.008192], [6.345162, 5.15713, 1.83915], [7.763924, 7.487475, 2.434247], [6.345162, 1.381194, 3.030528], [7.72011, 3.651511, 3.709402], [6.345162, 6.077608, 4.573434], [7.762609, 0.077903, 4.999394], [6.345162, 2.94941, 16.136712], [7.758734, 5.297057, 15.516491], [6.345162, -0.830875, 14.769178], [7.762216, 1.538161, 14.147659], [6.345162, 3.913872, 13.486691], [7.762517, 6.238082, 12.806028], [6.345162, 0.145906, 12.127755], [7.757816, 2.508173, 11.494084], [6.345162, 4.858723, 10.789915], [7.763156, 7.207122, 10.172758], [6.345162, 1.106461, 9.474569], [7.728702, 3.417811, 8.812889], [6.345162, 5.810142, 8.106116], [7.765803, 8.164442, 7.585937], [6.345162, 2.051743, 6.592791], [7.845498, 4.407666, 6.258502]]}}, {"cell": "Σ9(221) tilt boundary with one Os", "site": "in place of one Al, with the grains slid, 11 neighbours at 2.60–2.75 Å and the next at 3.95", "energy_from_the_grain_eV": -0.207, "k_mesh": [6, 6, 2], "energy_eV": -62732.71861998545, "stress_GPa": [[1.1705, -0.0, -0.0], [-0.0, 0.7829, -0.4858], [-0.0, -0.4858, 0.3889]], "total_site_moment_bohr_magnetons": 0.0, "start_made_by": "relaxation in the learned potential PET-OMat", "start_angstrom": {"symbols": ["Al", "Al", "Al", "Al", "Al", "Al", "Al", "Al", "Al", "Al", "Al", "Al", "Al", "Al", "Al", "Al", "Al", "Al", "Al", "Al", "Al", "Al", "Al", "Al", "Al", "Al", "Al", "Al", "Al", "Al", "Al", "Al", "Al", "Al", "Al", "Al", "Al", "Al", "Al", "Al", "Al", "Al", "Al", "Al", "Al", "Al", "Al", "Al", "Al", "Al", "Al", "Al", "Al", "Al", "Al", "Al", "Al", "Al", "Al", "Al", "Al", "Al", "Al", "Al", "Al", "Al", "Al", "Os", "Al", "Al", "Al", "Al", "Al", "Al", "Al", "Al", "Al", "Al", "Al", "Al", "Al", "Al", "Al", "Al", "Al", "Al", "Al", "Al", "Al", "Al", "Al", "Al", "Al", "Al", "Al", "Al"], "cell": [[8.470856, 0.0, 0.0], [0.0, 8.470856, 0.0], [0.0, -1.976533, 22.169873]], "positions": [[0.643443, 5.897949, 17.292223], [2.063778, -0.160658, 17.21307], [0.641283, 2.938665, 18.449912], [2.034735, 5.060152, 19.443213], [0.666536, -1.070514, 19.682542], [2.109286, 1.355711, 20.186981], [0.646067, 3.652516, 21.208168], [2.146395, 6.000085, 21.938841], [0.709986, 1.847364, 0.122476], [2.106592, 4.113085, 0.855211], [0.68702, 6.599395, 1.780934], [2.101692, 9.104189, 2.221789], [0.688849, 2.298737, 3.935921], [2.098889, 4.727966, 3.456192], [0.694779, 6.020679, 5.464397], [2.110487, -0.176879, 4.756728], [0.71859, 2.022378, 15.981751], [2.111829, 4.39895, 15.485722], [0.69984, -1.605387, 14.794693], [2.109785, 0.65789, 14.045234], [0.707431, 3.064911, 13.3865], [2.112841, 5.425286, 12.807759], [0.701063, -0.700733, 12.040205], [2.115001, 1.682338, 11.412476], [0.699642, 4.037779, 10.747407], [2.111649, 6.378336, 10.081994], [0.698679, 0.31229, 9.408958], [2.110343, 2.650083, 8.718494], [0.698816, 5.008809, 8.068225], [2.110045, 7.388916, 7.453037], [0.69775, 1.258595, 6.700885], [2.109474, 3.607734, 6.067826], [3.521544, 5.891489, 17.328815], [4.979309, -0.160658, 17.21307], [3.521544, 2.969135, 18.432222], [5.008352, 5.060152, 19.443213], [3.521544, -1.042432, 19.705456], [4.933801, 1.355711, 20.186981], [3.521544, 3.667254, 21.24221], [4.896692, 6.000085, 21.938841], [3.521544, 1.892154, 0.134642], [4.936495, 4.113085, 0.855211], [3.521544, 6.604226, 1.911447], [4.941395, 9.104189, 2.221789], [3.521544, 2.309815, 3.929588], [4.944198, 4.727966, 3.456192], [3.521544, 6.018157, 5.459031], [4.9326, -0.176879, 4.756728], [3.521544, 1.943615, 16.026396], [4.931258, 4.39895, 15.485722], [3.521544, -1.604878, 14.799656], [4.933303, 0.65789, 14.045234], [3.521544, 3.068077, 13.426746], [4.930246, 5.425286, 12.807759], [3.521544, -0.704663, 12.050528], [4.928087, 1.682338, 11.412476], [3.521544, 4.035633, 10.754027], [4.931438, 6.378336, 10.081994], [3.521544, 0.30984, 9.405463], [4.932744, 2.650083, 8.718494], [3.521544, 5.007977, 8.068512], [4.933042, 7.388916, 7.453037], [3.521544, 1.259153, 6.697089], [4.933613, 3.607734, 6.067826], [6.399644, 5.897949, 17.292223], [7.756972, 0.365524, 17.585716], [6.401804, 2.938665, 18.449912], [7.756972, 5.066592, 19.365528], [6.376551, -1.070514, 19.682542], [7.756972, 1.280717, 20.272442], [6.39702, 3.652516, 21.208168], [7.756972, 6.009186, 21.776918], [6.333101, 1.847364, 0.122476], [7.756972, 4.078426, 0.850684], [6.356067, 6.599395, 1.780934], [7.756972, 9.072336, 2.172546], [6.354239, 2.298737, 3.935921], [7.756972, 4.740925, 3.440093], [6.348308, 6.020679, 5.464397], [7.756972, -0.170283, 4.744349], [6.324498, 2.022378, 15.981751], [7.756972, 4.426603, 15.354815], [6.343247, -1.605387, 14.794693], [7.756972, 0.658722, 14.049437], [6.335657, 3.064911, 13.3865], [7.756972, 5.438148, 12.770001], [6.342024, -0.700733, 12.040205], [7.756972, 1.67987, 11.41639], [6.343446, 4.037779, 10.747407], [7.756972, 6.382225, 10.071674], [6.344408, 0.31229, 9.408958], [7.756972, 2.651635, 8.721788], [6.344271, 5.008809, 8.068225], [7.756972, 7.393961, 7.450701], [6.345337, 1.258595, 6.700885], [7.756972, 3.609738, 6.070605]]}, "relaxed_by_dft_angstrom": {"symbols": ["Al", "Al", "Al", "Al", "Al", "Al", "Al", "Al", "Al", "Al", "Al", "Al", "Al", "Al", "Al", "Al", "Al", "Al", "Al", "Al", "Al", "Al", "Al", "Al", "Al", "Al", "Al", "Al", "Al", "Al", "Al", "Al", "Al", "Al", "Al", "Al", "Al", "Al", "Al", "Al", "Al", "Al", "Al", "Al", "Al", "Al", "Al", "Al", "Al", "Al", "Al", "Al", "Al", "Al", "Al", "Al", "Al", "Al", "Al", "Al", "Al", "Al", "Al", "Al", "Al", "Al", "Al", "Os", "Al", "Al", "Al", "Al", "Al", "Al", "Al", "Al", "Al", "Al", "Al", "Al", "Al", "Al", "Al", "Al", "Al", "Al", "Al", "Al", "Al", "Al", "Al", "Al", "Al", "Al", "Al", "Al"], "cell": [[8.470856, 0.0, 0.0], [0.0, 8.470856, 0.0], [0.0, -1.976533, 22.169873]], "positions": [[0.644759, 5.913986, 17.279788], [2.074462, -0.16393, 17.20152], [0.636762, 2.945326, 18.484123], [2.037609, 5.07556, 19.39821], [0.670595, -1.072692, 19.678312], [2.107429, 1.349812, 20.230261], [0.645213, 3.65641, 21.210607], [2.140832, 6.015423, 21.907202], [0.705142, 1.847152, 0.147852], [2.101266, 4.130588, 0.845169], [0.690867, 6.605723, 1.773212], [2.104308, 9.092828, 2.22617], [0.690966, 2.266004, 3.989207], [2.10025, 4.666117, 3.449448], [0.69573, 5.996111, 5.408079], [2.110178, -0.1815, 4.778054], [0.714468, 2.046821, 15.99161], [2.106169, 4.396729, 15.464608], [0.693334, -1.589278, 14.779789], [2.110062, 0.681058, 14.067144], [0.705563, 3.06559, 13.374809], [2.109763, 5.436933, 12.797176], [0.702761, -0.685886, 12.054202], [2.114744, 1.67273, 11.410959], [0.69938, 4.048058, 10.745864], [2.112021, 6.389654, 10.08615], [0.696931, 0.300972, 9.399883], [2.106725, 2.65036, 8.734204], [0.699385, 5.00941, 8.062342], [2.109724, 7.369562, 7.442936], [0.697449, 1.266425, 6.712711], [2.11064, 3.606363, 6.066387], [3.521544, 5.889341, 17.308578], [4.968625, -0.16393, 17.20152], [3.521544, 2.967526, 18.467492], [5.005479, 5.07556, 19.39821], [3.521544, -1.032001, 19.683356], [4.935658, 1.349812, 20.230261], [3.521544, 3.672899, 21.246435], [4.902255, 6.015423, 21.907202], [3.521544, 1.902518, 0.158848], [4.941822, 4.130588, 0.845169], [3.521544, 6.607004, 1.890088], [4.93878, 9.092828, 2.22617], [3.521544, 2.265487, 3.990753], [4.942837, 4.666117, 3.449448], [3.521544, 5.994281, 5.406597], [4.93291, -0.1815, 4.778054], [3.521544, 1.987158, 16.026798], [4.936919, 4.396729, 15.464608], [3.521544, -1.588178, 14.789761], [4.933025, 0.681058, 14.067144], [3.521544, 3.069888, 13.403686], [4.933325, 5.436933, 12.797176], [3.521544, -0.691977, 12.066127], [4.928343, 1.67273, 11.410959], [3.521544, 4.047304, 10.749865], [4.931067, 6.389654, 10.08615], [3.521544, 0.296354, 9.399853], [4.936362, 2.65036, 8.734204], [3.521544, 5.010949, 8.06218], [4.933363, 7.369562, 7.442936], [3.521544, 1.268751, 6.712015], [4.932447, 3.606363, 6.066387], [6.398329, 5.913986, 17.279788], [7.756972, 0.369317, 17.626245], [6.406325, 2.945326, 18.484123], [7.756972, 5.083426, 19.335649], [6.372493, -1.072692, 19.678312], [7.756972, 1.250817, 20.286529], [6.397875, 3.65641, 21.210607], [7.756972, 6.001366, 21.767085], [6.337946, 1.847152, 0.147852], [7.756972, 4.097669, 0.828913], [6.35222, 6.605723, 1.773212], [7.756972, 9.054222, 2.186843], [6.352122, 2.266004, 3.989207], [7.756972, 4.687053, 3.424285], [6.347357, 5.996111, 5.408079], [7.756972, -0.170939, 4.769964], [6.32862, 2.046821, 15.99161], [7.756972, 4.416655, 15.349042], [6.349753, -1.589278, 14.779789], [7.756972, 0.684257, 14.073037], [6.337525, 3.06559, 13.374809], [7.756972, 5.443814, 12.76705], [6.340327, -0.685886, 12.054202], [7.756972, 1.672993, 11.41384], [6.343708, 4.048058, 10.745864], [7.756972, 6.394609, 10.074368], [6.346156, 0.300972, 9.399883], [7.756972, 2.650547, 8.735057], [6.343703, 5.00941, 8.062342], [7.756972, 7.372829, 7.440139], [6.345638, 1.266425, 6.712711], [7.756972, 3.609334, 6.068588]]}}, {"cell": "Σ9(221) tilt boundary with one Os", "site": "interstitial, with like sites only 2.82 Å apart, 10 neighbours at 2.45–2.79 Å and the next at 3.98", "energy_from_the_grain_eV": 0.115, "k_mesh": [6, 6, 2], "energy_eV": -63272.80399496731, "stress_GPa": [[0.457, -0.332, 0.0074], [-0.332, -0.1207, -0.048], [0.0074, -0.048, -0.68]], "total_site_moment_bohr_magnetons": 0.0, "start_made_by": "relaxation in the learned potential PET-OMat", "start_angstrom": {"symbols": ["Al", "Al", "Al", "Al", "Al", "Al", "Al", "Al", "Al", "Al", "Al", "Al", "Al", "Al", "Al", "Al", "Al", "Al", "Al", "Al", "Al", "Al", "Al", "Al", "Al", "Al", "Al", "Al", "Al", "Al", "Al", "Al", "Al", "Al", "Al", "Al", "Al", "Al", "Al", "Al", "Al", "Al", "Al", "Al", "Al", "Al", "Al", "Al", "Al", "Al", "Al", "Al", "Al", "Al", "Al", "Al", "Al", "Al", "Al", "Al", "Al", "Al", "Al", "Al", "Al", "Al", "Al", "Al", "Al", "Al", "Al", "Al", "Al", "Al", "Al", "Al", "Al", "Al", "Al", "Al", "Al", "Al", "Al", "Al", "Al", "Al", "Al", "Al", "Al", "Al", "Al", "Al", "Al", "Al", "Al", "Al", "Os"], "cell": [[8.470856, 0.0, 0.0], [0.0, 8.470856, 0.0], [0.0, -1.976533, 22.169873]], "positions": [[0.71313, 6.104367, 17.301816], [2.12629, 0.081573, 17.168447], [0.711289, 2.193538, 18.528442], [2.12289, 4.575468, 19.158799], [0.699477, -1.374399, 19.790992], [2.12623, 0.880469, 20.471582], [0.700968, 3.17616, 21.083609], [2.120685, 5.649091, 21.716852], [0.661023, 1.482071, 0.311237], [2.116238, 3.678226, 1.011975], [0.610022, 6.064281, 1.320277], [2.189533, 8.872492, 2.209405], [0.64353, 2.433092, 3.507277], [2.151995, 4.619724, 3.545816], [0.624197, 6.037405, 5.793845], [2.195298, 0.395821, 4.873606], [0.706119, 2.320017, 15.93632], [2.118713, 4.676998, 15.400692], [0.705915, -1.346427, 14.790678], [2.122491, 0.915064, 14.073235], [0.706889, 3.303712, 13.373311], [2.120997, 5.665402, 12.79356], [0.708546, -0.47614, 12.069357], [2.120591, 1.886382, 11.427312], [0.708136, 4.242432, 10.795209], [2.127666, 6.582777, 10.099916], [0.701199, 0.505376, 9.43592], [2.130493, 2.84553, 8.775291], [0.707395, 5.136704, 8.197327], [2.127127, 7.590545, 7.508629], [0.66785, 1.464054, 6.788921], [2.128141, 3.65555, 6.067574], [3.532177, 6.099607, 17.286378], [4.943169, 0.086541, 17.189327], [3.535813, 2.240677, 18.589754], [4.942589, 4.58334, 19.158159], [3.532946, -1.376378, 19.7607], [4.955313, 0.891449, 20.467474], [3.503931, 3.265844, 21.303904], [4.924594, 5.626857, 21.721281], [3.587537, 1.469026, 0.25988], [4.90529, 3.739835, 1.044341], [3.381149, 6.365443, 1.877205], [5.045635, 8.597479, 2.215613], [3.650915, 2.347303, 3.54223], [5.029831, 4.751004, 3.548184], [3.387211, 6.362062, 5.242639], [5.063911, 0.11228, 4.860724], [3.52986, 2.319477, 15.968227], [4.942403, 4.672112, 15.403249], [3.52949, -1.347764, 14.789724], [4.938832, 0.916724, 14.076954], [3.530804, 3.308333, 13.365871], [4.940574, 5.665611, 12.792023], [3.529684, -0.474856, 12.081159], [4.942098, 1.890777, 11.431706], [3.53094, 4.26241, 10.743448], [4.9405, 6.579485, 10.099552], [3.53194, 0.497034, 9.461021], [4.954852, 2.860458, 8.782502], [3.511115, 5.204105, 7.980508], [4.917457, 7.566148, 7.496081], [3.591675, 1.452664, 6.836626], [4.915416, 3.71665, 6.042326], [6.353589, 6.106404, 17.291124], [7.766723, 0.080904, 17.149856], [6.353516, 2.227189, 18.557403], [7.764196, 4.568731, 19.133507], [6.347706, -1.379923, 19.776452], [7.756707, 0.884838, 20.474395], [6.330425, 3.209203, 21.195204], [7.735782, 5.612333, 21.696931], [6.379054, 1.475719, 0.334628], [7.715449, 3.723323, 1.131166], [6.192222, 6.18373, 1.545277], [7.885097, 8.388974, 2.222366], [6.444048, 2.238801, 3.529069], [7.810466, 5.122034, 3.545858], [6.207336, 6.164524, 5.574557], [7.89935, -0.097278, 4.86686], [6.354251, 2.316037, 15.949345], [7.766089, 4.678747, 15.405887], [6.349932, -1.347316, 14.788227], [7.764281, 0.912325, 14.06806], [6.352991, 3.307556, 13.368336], [7.76539, 5.667639, 12.799872], [6.349081, -0.472047, 12.07639], [7.765971, 1.885121, 11.426471], [6.353372, 4.257273, 10.769418], [7.761084, 6.58255, 10.120085], [6.341477, 0.502983, 9.445303], [7.759024, 2.851126, 8.773379], [6.337297, 5.162603, 8.086744], [7.735368, 7.553925, 7.530123], [6.381695, 1.453577, 6.765932], [7.722883, 3.688294, 5.945006], [1.27666, 6.940509, 3.537928]]}, "relaxed_by_dft_angstrom": {"symbols": ["Al", "Al", "Al", "Al", "Al", "Al", "Al", "Al", "Al", "Al", "Al", "Al", "Al", "Al", "Al", "Al", "Al", "Al", "Al", "Al", "Al", "Al", "Al", "Al", "Al", "Al", "Al", "Al", "Al", "Al", "Al", "Al", "Al", "Al", "Al", "Al", "Al", "Al", "Al", "Al", "Al", "Al", "Al", "Al", "Al", "Al", "Al", "Al", "Al", "Al", "Al", "Al", "Al", "Al", "Al", "Al", "Al", "Al", "Al", "Al", "Al", "Al", "Al", "Al", "Al", "Al", "Al", "Al", "Al", "Al", "Al", "Al", "Al", "Al", "Al", "Al", "Al", "Al", "Al", "Al", "Al", "Al", "Al", "Al", "Al", "Al", "Al", "Al", "Al", "Al", "Al", "Al", "Al", "Al", "Al", "Al", "Os"], "cell": [[8.470856, 0.0, 0.0], [0.0, 8.470856, 0.0], [0.0, -1.976533, 22.169873]], "positions": [[0.715229, 6.08536, 17.289891], [2.127567, 0.060876, 17.131612], [0.70781, 2.173835, 18.548497], [2.122752, 4.572999, 19.127605], [0.703133, -1.369695, 19.758389], [2.130771, 0.871725, 20.48212], [0.701993, 3.183612, 21.101455], [2.118723, 5.639078, 21.698862], [0.672759, 1.472688, 0.304021], [2.118655, 3.686218, 1.011445], [0.589647, 6.084116, 1.345003], [2.196549, 8.868399, 2.216597], [0.655756, 2.419611, 3.563407], [2.148051, 4.616348, 3.537012], [0.609104, 6.040059, 5.724105], [2.20757, 0.370838, 4.884772], [0.712345, 2.3506, 15.954983], [2.124788, 4.68682, 15.392333], [0.707834, -1.334443, 14.793065], [2.120334, 0.929309, 14.09804], [0.710145, 3.304105, 13.37496], [2.121849, 5.67356, 12.794112], [0.709506, -0.466485, 12.088696], [2.120481, 1.88186, 11.433189], [0.704991, 4.249104, 10.792607], [2.124043, 6.588982, 10.104855], [0.703301, 0.49806, 9.442822], [2.131184, 2.843385, 8.787271], [0.706888, 5.14308, 8.176688], [2.120384, 7.577986, 7.502292], [0.680546, 1.469285, 6.79586], [2.128104, 3.678361, 6.067804], [3.535779, 6.089037, 17.284221], [4.945841, 0.068166, 17.162332], [3.531424, 2.220154, 18.590769], [4.941419, 4.5804, 19.133647], [3.534777, -1.376427, 19.753047], [4.953086, 0.883376, 20.47895], [3.50889, 3.247054, 21.292664], [4.916986, 5.612455, 21.715599], [3.582582, 1.468468, 0.269293], [4.913314, 3.723135, 1.052488], [3.362184, 6.359611, 1.836311], [5.033746, 8.600261, 2.221864], [3.653775, 2.345761, 3.574891], [5.014652, 4.760941, 3.538161], [3.375704, 6.329048, 5.244895], [5.049596, 0.106465, 4.866832], [3.533849, 2.342297, 15.973617], [4.944077, 4.681887, 15.393523], [3.533049, -1.333825, 14.798007], [4.940383, 0.929102, 14.09779], [3.532831, 3.309232, 13.368821], [4.944956, 5.676227, 12.789162], [3.529549, -0.46512, 12.097064], [4.94349, 1.889581, 11.434652], [3.530334, 4.265878, 10.753939], [4.936955, 6.588859, 10.100321], [3.53291, 0.493652, 9.449513], [4.953079, 2.859901, 8.790666], [3.51391, 5.195055, 8.007412], [4.911475, 7.550203, 7.484713], [3.584674, 1.468571, 6.832628], [4.920735, 3.717482, 6.035127], [6.355762, 6.091951, 17.286168], [7.769444, 0.06147, 17.127706], [6.355172, 2.212313, 18.576258], [7.764027, 4.572523, 19.109233], [6.349828, -1.378742, 19.760433], [7.759379, 0.869511, 20.490994], [6.329279, 3.207445, 21.204926], [7.736535, 5.610054, 21.685371], [6.374002, 1.458551, 0.337027], [7.718117, 3.717261, 1.103787], [6.203706, 6.197295, 1.555957], [7.883012, 8.41809, 2.225682], [6.434704, 2.267792, 3.576532], [7.809833, 5.059797, 3.531761], [6.229264, 6.160119, 5.519747], [7.898063, -0.070492, 4.866501], [6.358812, 2.341387, 15.963682], [7.769059, 4.685247, 15.395547], [6.350591, -1.335106, 14.796871], [7.767462, 0.92876, 14.093488], [6.358251, 3.307646, 13.368269], [7.767389, 5.675725, 12.796743], [6.352029, -0.461096, 12.092328], [7.763918, 1.884903, 11.43032], [6.356276, 4.264876, 10.766548], [7.761372, 6.591602, 10.119132], [6.343493, 0.494563, 9.441063], [7.763731, 2.846387, 8.780044], [6.336913, 5.165745, 8.080699], [7.733861, 7.546705, 7.518218], [6.374172, 1.452522, 6.769913], [7.722642, 3.697611, 5.97271], [1.256323, 6.960564, 3.536204]]}}, {"cell": "clean Σ5(100) twist boundary", "dft_version": "0.2.0", "k_mesh": [6, 6, 3], "energy_eV": -54036.166328164334, "stress_GPa": [[-0.0822, -0.0, -0.0], [-0.0, -0.0822, -0.0], [-0.0, -0.0, 0.0607]], "total_site_moment_bohr_magnetons": 0.0, "start_made_by": "relaxation in the learned potential PET-OMat", "start_angstrom": {"symbols": ["Al", "Al", "Al", "Al", "Al", "Al", "Al", "Al", "Al", "Al", "Al", "Al", "Al", "Al", "Al", "Al", "Al", "Al", "Al", "Al", "Al", "Al", "Al", "Al", "Al", "Al", "Al", "Al", "Al", "Al", "Al", "Al", "Al", "Al", "Al", "Al", "Al", "Al", "Al", "Al", "Al", "Al", "Al", "Al", "Al", "Al", "Al", "Al", "Al", "Al", "Al", "Al", "Al", "Al", "Al", "Al", "Al", "Al", "Al", "Al", "Al", "Al", "Al", "Al", "Al", "Al", "Al", "Al", "Al", "Al", "Al", "Al", "Al", "Al", "Al", "Al", "Al", "Al", "Al", "Al", "Al", "Al", "Al", "Al", "Al", "Al", "Al", "Al", "Al", "Al", "Al", "Al", "Al", "Al", "Al", "Al", "Al", "Al", "Al", "Al"], "cell": [[8.470856, -2.823619, 0.0], [2.823619, 8.470856, 0.0], [0.0, 0.0, 20.58118]], "positions": [[8.517348, 2.844556, 16.66995], [2.781932, 2.82742, 16.66995], [2.834589, 5.615518, 16.66995], [8.473259, -2.81125, 16.311256], [8.464691, 0.056458, 16.66995], [9.920621, 4.264508, 18.564726], [4.254542, 4.212245, 18.564726], [7.044739, 1.459731, 18.564726], [1.37866, 1.407468, 18.564726], [9.885069, 1.424179, 18.669781], [8.473259, -2.81125, 0.010575], [8.441166, 0.01329, 0.010575], [8.47418, 2.868081, 0.010575], [2.8251, 2.803895, 0.010575], [2.858114, 5.658686, 0.010575], [1.37866, 1.407468, 2.037605], [9.885069, 1.424179, 1.93255], [9.920621, 4.264508, 2.037605], [4.254542, 4.212245, 2.037605], [7.044739, 1.459731, 2.037605], [2.781932, 2.82742, 3.932381], [2.834589, 5.615518, 3.932381], [5.64964, 2.835988, 4.291075], [8.464691, 0.056458, 3.932381], [8.517348, 2.844556, 3.932381], [3.141691, 6.536823, 14.222971], [8.15759, -0.864847, 14.222971], [7.596043, 3.151658, 14.222971], [9.885069, 1.424179, 14.581665], [3.703238, 2.520319, 14.222971], [7.943236, 1.160232, 12.328196], [1.678159, 2.305965, 12.328196], [9.621122, 3.366012, 12.328196], [3.356045, 4.511744, 12.328196], [5.64964, 2.835988, 12.22314], [9.885069, 1.424179, 10.301166], [3.654588, 2.527399, 10.301166], [3.13461, 6.488174, 10.301166], [8.16467, -0.816198, 10.301166], [7.644692, 3.144577, 10.301166], [3.356045, 4.511744, 8.274135], [8.473259, -2.81125, 8.379191], [7.943236, 1.160232, 8.274135], [1.678159, 2.305965, 8.274135], [9.621122, 3.366012, 8.274135], [8.15759, -0.864847, 6.37936], [7.596043, 3.151658, 6.37936], [9.885069, 1.424179, 6.020666], [3.703238, 2.520319, 6.37936], [3.141691, 6.536823, 6.37936], [2.870111, 0.020937, 16.66995], [8.42917, 5.651039, 16.66995], [5.658208, -0.03172, 16.66995], [5.64964, 2.835988, 16.311256], [5.641073, 5.703696, 16.66995], [4.273384, 1.44089, 18.564726], [7.078161, -1.434993, 18.564726], [4.22112, 7.106969, 18.564726], [7.025897, 4.231086, 18.564726], [4.237831, -1.39944, 18.669781], [5.64964, 2.835988, 0.010575], [5.617548, 5.660528, 0.010575], [2.826943, 0.044462, 0.010575], [8.472338, 5.627514, 0.010575], [5.681733, 0.011448, 0.010575], [7.025897, 4.231086, 2.037605], [4.237831, -1.39944, 1.93255], [4.273384, 1.44089, 2.037605], [7.078161, -1.434993, 2.037605], [4.22112, 7.106969, 2.037605], [8.42917, 5.651039, 3.932381], [5.658208, -0.03172, 3.932381], [0.002403, 0.012369, 4.291075], [5.641073, 5.703696, 3.932381], [2.870111, 0.020937, 3.932381], [5.96531, 0.889586, 14.222971], [5.333971, 4.782391, 14.222971], [1.948805, 0.328039, 14.222971], [4.237831, -1.39944, 14.581665], [9.350475, 5.343937, 14.222971], [5.119617, 6.80747, 12.328196], [7.325396, 5.129583, 12.328196], [3.973885, 0.542393, 12.328196], [6.179664, -1.135494, 12.328196], [0.002403, 0.012369, 12.22314], [4.237831, -1.39944, 10.301166], [9.301826, 5.351018, 10.301166], [5.958229, 0.840936, 10.301166], [5.341052, 4.83104, 10.301166], [1.997455, 0.320958, 10.301166], [6.179664, -1.135494, 8.274135], [5.64964, 2.835988, 8.379191], [5.119617, 6.80747, 8.274135], [7.325396, 5.129583, 8.274135], [3.973885, 0.542393, 8.274135], [5.333971, 4.782391, 6.37936], [1.948805, 0.328039, 6.37936], [4.237831, -1.39944, 6.020666], [9.350475, 5.343937, 6.37936], [5.96531, 0.889586, 6.37936]]}, "relaxed_by_dft_angstrom": {"symbols": ["Al", "Al", "Al", "Al", "Al", "Al", "Al", "Al", "Al", "Al", "Al", "Al", "Al", "Al", "Al", "Al", "Al", "Al", "Al", "Al", "Al", "Al", "Al", "Al", "Al", "Al", "Al", "Al", "Al", "Al", "Al", "Al", "Al", "Al", "Al", "Al", "Al", "Al", "Al", "Al", "Al", "Al", "Al", "Al", "Al", "Al", "Al", "Al", "Al", "Al", "Al", "Al", "Al", "Al", "Al", "Al", "Al", "Al", "Al", "Al", "Al", "Al", "Al", "Al", "Al", "Al", "Al", "Al", "Al", "Al", "Al", "Al", "Al", "Al", "Al", "Al", "Al", "Al", "Al", "Al", "Al", "Al", "Al", "Al", "Al", "Al", "Al", "Al", "Al", "Al", "Al", "Al", "Al", "Al", "Al", "Al", "Al", "Al", "Al", "Al"], "cell": [[8.470856, -2.823619, 0.0], [2.823619, 8.470856, 0.0], [0.0, 0.0, 20.58118]], "positions": [[8.516892, 2.835387, 16.662314], [2.782389, 2.836589, 16.662314], [2.825421, 5.615974, 16.662314], [8.473259, -2.811249, 16.359196], [8.47386, 0.056002, 16.662314], [9.909725, 4.260943, 18.573908], [4.250977, 4.223141, 18.573908], [7.048304, 1.448835, 18.573908], [1.389556, 1.411033, 18.573908], [9.885068, 1.424179, 18.658242], [8.473259, -2.811249, 0.010576], [8.453695, 0.012795, 0.010576], [8.473685, 2.855552, 0.010576], [2.825596, 2.816424, 0.010576], [2.845586, 5.659181, 0.010576], [1.389556, 1.411033, 2.028423], [9.885068, 1.424179, 1.944089], [9.909725, 4.260943, 2.028423], [4.250977, 4.223141, 2.028423], [7.048304, 1.448835, 2.028423], [2.782389, 2.836589, 3.940017], [2.825421, 5.615974, 3.940017], [5.64964, 2.835988, 4.243135], [8.47386, 0.056002, 3.940017], [8.516892, 2.835387, 3.940017], [3.134082, 6.541959, 14.230607], [8.165199, -0.869983, 14.230607], [7.590907, 3.144048, 14.230607], [9.885068, 1.424179, 14.533725], [3.708374, 2.527928, 14.230607], [7.933846, 1.153654, 12.319013], [1.684737, 2.296575, 12.319013], [9.614544, 3.375401, 12.319013], [3.365435, 4.518322, 12.319013], [5.64964, 2.835988, 12.234679], [9.885068, 1.424179, 10.301166], [3.66171, 2.53772, 10.301166], [3.12429, 6.495295, 10.301166], [8.174991, -0.823319, 10.301166], [7.637571, 3.134256, 10.301166], [3.365435, 4.518322, 8.283318], [8.473259, -2.811249, 8.367652], [7.933846, 1.153654, 8.283318], [1.684737, 2.296575, 8.283318], [9.614544, 3.375401, 8.283318], [8.165199, -0.869983, 6.371724], [7.590907, 3.144048, 6.371724], [9.885068, 1.424179, 6.068606], [3.708374, 2.527928, 6.371724], [3.134082, 6.541959, 6.371724], [2.869654, 0.011768, 16.662314], [8.429627, 5.660208, 16.662314], [5.649039, -0.031263, 16.662314], [5.64964, 2.835988, 16.359196], [5.650242, 5.703239, 16.662314], [4.262487, 1.437325, 18.573908], [7.074596, -1.424096, 18.573908], [4.224685, 7.096072, 18.573908], [7.036793, 4.234651, 18.573908], [4.237831, -1.39944, 18.658242], [5.64964, 2.835988, 0.010576], [5.630077, 5.660033, 0.010576], [2.826447, 0.031933, 0.010576], [8.472833, 5.640043, 0.010576], [5.669204, 0.011943, 0.010576], [7.036793, 4.234651, 2.028423], [4.237831, -1.39944, 1.944089], [4.262487, 1.437325, 2.028423], [7.074596, -1.424096, 2.028423], [4.224685, 7.096072, 2.028423], [8.429627, 5.660208, 3.940017], [5.649039, -0.031263, 3.940017], [0.002403, 0.01237, 4.243135], [5.650242, 5.703239, 3.940017], [2.869654, 0.011768, 3.940017], [5.957701, 0.894722, 14.230607], [5.34158, 4.777254, 14.230607], [1.943669, 0.32043, 14.230607], [4.237831, -1.39944, 14.533725], [9.355611, 5.351546, 14.230607], [5.110227, 6.800892, 12.319013], [7.331974, 5.120194, 12.319013], [3.967307, 0.551783, 12.319013], [6.189053, -1.128916, 12.319013], [0.002403, 0.01237, 12.234679], [4.237831, -1.39944, 10.301166], [9.308947, 5.361338, 10.301166], [5.947909, 0.848057, 10.301166], [5.351372, 4.823919, 10.301166], [1.990334, 0.310638, 10.301166], [6.189053, -1.128916, 8.283318], [5.64964, 2.835988, 8.367652], [5.110227, 6.800892, 8.283318], [7.331974, 5.120194, 8.283318], [3.967307, 0.551783, 8.283318], [5.34158, 4.777254, 6.371724], [1.943669, 0.32043, 6.371724], [4.237831, -1.39944, 6.068606], [9.355611, 5.351546, 6.371724], [5.957701, 0.894722, 6.371724]]}}, {"cell": "Σ5(100) twist boundary with one Os", "site": "in place of one Al, 0.5 Å from site 1, with like sites only 2.62 Å apart, 9 neighbours at 2.53–2.63 Å and the next at 3.60", "energy_from_the_grain_eV": -0.244, "k_mesh": [6, 6, 3], "energy_eV": -64894.97724175959, "stress_GPa": [[0.2663, 0.0069, -0.4877], [0.0069, 0.2053, 0.2071], [-0.4877, 0.2071, 0.3197]], "total_site_moment_bohr_magnetons": 0.0, "start_made_by": "relaxation in the learned potential PET-OMat", "start_angstrom": {"symbols": ["Al", "Al", "Al", "Al", "Al", "Al", "Al", "Al", "Al", "Al", "Al", "Al", "Al", "Al", "Al", "Al", "Al", "Al", "Al", "Al", "Al", "Al", "Al", "Al", "Al", "Al", "Al", "Al", "Al", "Al", "Al", "Al", "Al", "Al", "Al", "Al", "Al", "Al", "Al", "Al", "Al", "Al", "Al", "Al", "Al", "Al", "Os", "Al", "Al", "Al", "Al", "Al", "Al", "Al", "Al", "Al", "Al", "Al", "Al", "Al", "Al", "Al", "Al", "Al", "Al", "Al", "Al", "Al", "Al", "Al", "Al", "Al", "Al", "Al", "Al", "Al", "Al", "Al", "Al", "Al", "Al", "Al", "Al", "Al", "Al", "Al", "Al", "Al", "Al", "Al", "Al", "Al", "Al", "Al", "Al", "Al", "Al", "Al", "Al", "Al"], "cell": [[8.470856, -2.823619, 0.0], [2.823619, 8.470856, 0.0], [0.0, 0.0, 20.58118]], "positions": [[8.388806, 2.886212, 16.699436], [2.665615, 2.884067, 16.646443], [2.651909, 5.683944, 16.700886], [8.425603, -2.757352, 16.398866], [8.300424, 0.119863, 16.60721], [9.738371, 4.334994, 18.606182], [4.085955, 4.296057, 18.578572], [6.885613, 1.513975, 18.599121], [1.224165, 1.489729, 18.568209], [9.704752, 1.470101, 18.659662], [8.277416, -2.739669, 0.02569], [8.263189, 0.089346, 0.02474], [8.274862, 2.930857, 0.036693], [2.616191, 2.910875, 0.031561], [2.622261, 5.732295, 0.024006], [1.188209, 1.508293, 2.0326], [9.618015, 1.52122, 2.031828], [9.634598, 4.324553, 2.081411], [3.986674, 4.337388, 2.027384], [6.868572, 1.568608, 2.069344], [2.489948, 2.908075, 4.01371], [2.517531, 5.71446, 3.951016], [5.294112, 2.92614, 3.984043], [8.210678, 0.120556, 3.998635], [8.133622, 3.004341, 4.346977], [3.316863, 6.471119, 14.288801], [8.342118, -0.941018, 14.201725], [7.70698, 3.085677, 14.203787], [9.967049, 1.423548, 14.508138], [3.807914, 2.474826, 14.266065], [8.097861, 1.068873, 12.326533], [1.85271, 2.217915, 12.277896], [9.800132, 3.327307, 12.36135], [3.534349, 4.459294, 12.326857], [5.781225, 2.747603, 12.256333], [10.094207, 1.364309, 10.329621], [3.843152, 2.477716, 10.269065], [3.363479, 6.406615, 10.288908], [8.363601, -0.945438, 10.278821], [7.837416, 3.054887, 10.379528], [3.68034, 4.437782, 8.172604], [8.63333, -2.943682, 8.292759], [8.137742, 0.999765, 8.347995], [1.899105, 2.256965, 8.258547], [9.932761, 3.288667, 8.347816], [8.3639, -1.030844, 6.349515], [7.918929, 3.032359, 6.862527], [9.898057, 1.501399, 6.163285], [3.861304, 2.464443, 6.266558], [3.521586, 6.391492, 6.2589], [2.749893, 0.061243, 16.698396], [8.316202, 5.705568, 16.645839], [5.481557, 0.038086, 16.705252], [5.592445, 2.887999, 16.394884], [5.482054, 5.764607, 16.617977], [4.095909, 1.518813, 18.606565], [6.915828, -1.353531, 18.576205], [4.059155, 7.154584, 18.590285], [6.874694, 4.313038, 18.575124], [4.069441, -1.355738, 18.661359], [5.472485, 2.926536, 0.029251], [5.434029, 5.720989, 0.025945], [2.620518, 0.096521, -0.002178], [8.278305, 5.716952, 0.029225], [5.471102, 0.086452, 0.031061], [6.841529, 4.327569, 2.103166], [3.996287, -1.34956, 1.957419], [4.020309, 1.512531, 1.973486], [6.870755, -1.326173, 2.025698], [3.982, 7.169848, 2.02476], [8.238524, 5.828537, 3.948618], [5.4056, 0.108465, 3.908457], [-0.139691, 0.075268, 4.152807], [5.353266, 5.789373, 4.019443], [2.673407, 0.07149, 3.909649], [6.117894, 0.822526, 14.288868], [5.508329, 4.717639, 14.213744], [2.070577, 0.258378, 14.202657], [4.32157, -1.396728, 14.504697], [9.477137, 5.303413, 14.280348], [5.285012, 6.738516, 12.296436], [7.504019, 5.085818, 12.328289], [4.12863, 0.50902, 12.313252], [6.359164, -1.180439, 12.325969], [0.172997, -0.089998, 12.235686], [4.438636, -1.426121, 10.287202], [9.504235, 5.308912, 10.327026], [6.146794, 0.771226, 10.298865], [5.569203, 4.718391, 10.301185], [2.176988, 0.224523, 10.224897], [6.386595, -1.183564, 8.153813], [5.869067, 2.736263, 8.341556], [5.383443, 6.668411, 8.241856], [7.604037, 5.060352, 8.354924], [4.229596, 0.538511, 8.214116], [5.914557, 4.510164, 6.222033], [2.125098, 0.24489, 6.42677], [4.4094, -1.32109, 6.124847], [9.432019, 5.057676, 6.219911], [6.416409, 1.083849, 6.119056]]}, "relaxed_by_dft_angstrom": {"symbols": ["Al", "Al", "Al", "Al", "Al", "Al", "Al", "Al", "Al", "Al", "Al", "Al", "Al", "Al", "Al", "Al", "Al", "Al", "Al", "Al", "Al", "Al", "Al", "Al", "Al", "Al", "Al", "Al", "Al", "Al", "Al", "Al", "Al", "Al", "Al", "Al", "Al", "Al", "Al", "Al", "Al", "Al", "Al", "Al", "Al", "Al", "Os", "Al", "Al", "Al", "Al", "Al", "Al", "Al", "Al", "Al", "Al", "Al", "Al", "Al", "Al", "Al", "Al", "Al", "Al", "Al", "Al", "Al", "Al", "Al", "Al", "Al", "Al", "Al", "Al", "Al", "Al", "Al", "Al", "Al", "Al", "Al", "Al", "Al", "Al", "Al", "Al", "Al", "Al", "Al", "Al", "Al", "Al", "Al", "Al", "Al", "Al", "Al", "Al", "Al"], "cell": [[8.470856, -2.823619, 0.0], [2.823619, 8.470856, 0.0], [0.0, 0.0, 20.58118]], "positions": [[8.365411, 2.89027, 16.71377], [2.651146, 2.883751, 16.642644], [2.63774, 5.683217, 16.692375], [8.378976, -2.756101, 16.403825], [8.278792, 0.131615, 16.607245], [9.732536, 4.332691, 18.602971], [4.077109, 4.294269, 18.570247], [6.869196, 1.513459, 18.599258], [1.209723, 1.494155, 18.572678], [9.699832, 1.47243, 18.658134], [8.276529, -2.737684, 0.024478], [8.260976, 0.089425, 0.0235], [8.278039, 2.930312, 0.033624], [2.623344, 2.904888, 0.023968], [2.629933, 5.725935, 0.027844], [1.192689, 1.506247, 2.028535], [9.638866, 1.511777, 2.020691], [9.667085, 4.326707, 2.074371], [4.015931, 4.316262, 2.035644], [6.866978, 1.548628, 2.063087], [2.538058, 2.903752, 3.989409], [2.571596, 5.702354, 3.935303], [5.371498, 2.923977, 4.073123], [8.223952, 0.10626, 3.991201], [8.210468, 2.97176, 4.247713], [3.331094, 6.480071, 14.291539], [8.347232, -0.943477, 14.209279], [7.726642, 3.08696, 14.212669], [9.987118, 1.414317, 14.507791], [3.822016, 2.476716, 14.268439], [8.114543, 1.073957, 12.327918], [1.861985, 2.227676, 12.285082], [9.80444, 3.329094, 12.358402], [3.542057, 4.46075, 12.329247], [5.800533, 2.749335, 12.262404], [10.083263, 1.37033, 10.314616], [3.842869, 2.483506, 10.278476], [3.353783, 6.407027, 10.292532], [8.36163, -0.933876, 10.285021], [7.836712, 3.057883, 10.373286], [3.634913, 4.446874, 8.194315], [8.633205, -2.943995, 8.306183], [8.126957, 1.044213, 8.3225], [1.872608, 2.257634, 8.261253], [9.873058, 3.286303, 8.316394], [8.346125, -1.032429, 6.360818], [7.889607, 3.041146, 6.772163], [9.894806, 1.465253, 6.122038], [3.834063, 2.480536, 6.293672], [3.490192, 6.418244, 6.277663], [2.718396, 0.06977, 16.708449], [8.298291, 5.700233, 16.641175], [5.463142, 0.039321, 16.695753], [5.560005, 2.894278, 16.402591], [5.465953, 5.776779, 16.616637], [4.08728, 1.51763, 18.603554], [6.901567, -1.353961, 18.568509], [4.044943, 7.15262, 18.59468], [6.864693, 4.316298, 18.578311], [4.06212, -1.353022, 18.659362], [5.468687, 2.920894, 0.028464], [5.433401, 5.721166, 0.024679], [2.627428, 0.100228, 0.004552], [8.281527, 5.713218, 0.025901], [5.476006, 0.082463, 0.024259], [6.844674, 4.319921, 2.089802], [4.017229, -1.343229, 1.949181], [4.046096, 1.516747, 1.986981], [6.878154, -1.336206, 2.029839], [4.003595, 7.1678, 2.018573], [8.249683, 5.810165, 3.942715], [5.419371, 0.098499, 3.913282], [-0.136813, 0.061338, 4.175392], [5.388167, 5.800725, 4.013295], [2.677981, 0.086082, 3.896133], [6.144529, 0.825449, 14.290676], [5.514805, 4.710834, 14.219973], [2.091797, 0.261742, 14.193973], [4.341868, -1.409556, 14.50364], [9.476082, 5.303242, 14.274922], [5.291631, 6.733204, 12.296964], [7.50635, 5.07792, 12.329315], [4.145949, 0.504504, 12.315754], [6.370161, -1.18197, 12.319515], [0.176279, -0.081067, 12.234175], [4.444541, -1.433255, 10.287731], [9.498451, 5.291644, 10.316663], [6.152973, 0.779703, 10.301134], [5.565828, 4.727428, 10.302433], [2.183022, 0.235531, 10.258851], [6.382923, -1.194256, 8.191309], [5.872925, 2.750628, 8.34616], [5.37224, 6.688568, 8.250057], [7.583995, 5.039726, 8.332994], [4.224578, 0.538795, 8.220463], [5.831813, 4.565945, 6.283209], [2.13431, 0.255495, 6.416938], [4.411601, -1.345496, 6.109736], [9.43181, 5.078876, 6.243055], [6.360315, 1.042719, 6.17381]]}}, {"cell": "Σ5(100) twist boundary with one Os", "site": "in place of one Al, 0.1 Å from site 3, with like sites only 2.79 Å apart, 12 neighbours at 2.66–2.88 Å and the next at 4.02", "energy_from_the_grain_eV": -0.227, "k_mesh": [6, 6, 3], "energy_eV": -64894.95350961202, "stress_GPa": [[0.3794, -0.0258, 0.0516], [-0.0258, 0.4474, -0.0217], [0.0516, -0.0217, 0.5383]], "total_site_moment_bohr_magnetons": 0.0, "start_made_by": "relaxation in the learned potential PET-OMat", "start_angstrom": {"symbols": ["Al", "Al", "Al", "Al", "Al", "Al", "Al", "Al", "Al", "Al", "Al", "Al", "Al", "Al", "Al", "Al", "Al", "Al", "Al", "Al", "Al", "Al", "Al", "Al", "Al", "Al", "Al", "Al", "Al", "Al", "Al", "Al", "Al", "Al", "Al", "Al", "Al", "Al", "Al", "Al", "Al", "Al", "Os", "Al", "Al", "Al", "Al", "Al", "Al", "Al", "Al", "Al", "Al", "Al", "Al", "Al", "Al", "Al", "Al", "Al", "Al", "Al", "Al", "Al", "Al", "Al", "Al", "Al", "Al", "Al", "Al", "Al", "Al", "Al", "Al", "Al", "Al", "Al", "Al", "Al", "Al", "Al", "Al", "Al", "Al", "Al", "Al", "Al", "Al", "Al", "Al", "Al", "Al", "Al", "Al", "Al", "Al", "Al", "Al", "Al"], "cell": [[8.470856, -2.823619, 0.0], [2.823619, 8.470856, 0.0], [0.0, 0.0, 20.58118]], "positions": [[8.524802, 2.835329, 16.657434], [2.790348, 2.840219, 16.663597], [2.840024, 5.619973, 16.654109], [8.477707, -2.812944, 16.348008], [8.484942, 0.056727, 16.662815], [9.921885, 4.258604, 18.578967], [4.262045, 4.2241, 18.58149], [7.060257, 1.449568, 18.581065], [1.401365, 1.409022, 18.579045], [9.89879, 1.425556, 18.667301], [8.485327, -2.812005, 0.026856], [8.470672, 0.011547, 0.024818], [8.488049, 2.85293, 0.027804], [2.8384, 2.813962, 0.028576], [2.859933, 5.659588, 0.027433], [1.411832, 1.407739, 2.055153], [9.897725, 1.422677, 1.973082], [9.918798, 4.257266, 2.052837], [4.27022, 4.218823, 2.041361], [7.07123, 1.446838, 2.059807], [2.806709, 2.831956, 3.978047], [2.83889, 5.596342, 3.95564], [5.668479, 2.824371, 4.285248], [8.503879, 0.039261, 3.961726], [8.527365, 2.841824, 3.986944], [3.114094, 6.552723, 14.209109], [8.167209, -0.868693, 14.225921], [7.573123, 3.165553, 14.227959], [9.883362, 1.435637, 14.522187], [3.698445, 2.538024, 14.217643], [7.921486, 1.162528, 12.3411], [1.66469, 2.313923, 12.286964], [9.579444, 3.374828, 12.289903], [3.371907, 4.515031, 12.297245], [5.662394, 2.826527, 12.197554], [9.839135, 1.426998, 10.282088], [3.655914, 2.544221, 10.254613], [3.092147, 6.480238, 10.286503], [8.176068, -0.780317, 10.246128], [7.637895, 3.099338, 10.249627], [3.410123, 4.534247, 8.297258], [8.463098, -2.834434, 8.366734], [7.867027, 1.164359, 8.261181], [1.600472, 2.387421, 8.264148], [9.572958, 3.28914, 8.272219], [8.122887, -0.815391, 6.405727], [7.586645, 3.108778, 6.424354], [9.801478, 1.420712, 6.145258], [3.693591, 2.545974, 6.418284], [3.102388, 6.515559, 6.383876], [2.879218, 0.013357, 16.656787], [8.440515, 5.660265, 16.663616], [5.661581, -0.031685, 16.661526], [5.645962, 2.833878, 16.349178], [5.664642, 5.699984, 16.663013], [4.274223, 1.438045, 18.57896], [7.086073, -1.424452, 18.581118], [4.238075, 7.094503, 18.578568], [7.049038, 4.233559, 18.581537], [4.251404, -1.396532, 18.665127], [5.664036, 2.832019, 0.02975], [5.648041, 5.660939, 0.025121], [2.842403, 0.03233, 0.022736], [8.485119, 5.639503, 0.025884], [5.685249, 0.012305, 0.028742], [7.057688, 4.230931, 2.056423], [4.25447, -1.393355, 1.968639], [4.285554, 1.431843, 2.067438], [7.090073, -1.421448, 2.054557], [4.24054, 7.096203, 2.048546], [8.443095, 5.678935, 3.96493], [5.687583, -0.020188, 4.001152], [-0.006093, -0.023343, 4.255728], [5.664961, 5.696668, 3.955049], [2.884136, 0.006022, 3.984334], [5.934576, 0.893144, 14.221909], [5.325915, 4.784158, 14.219739], [1.946826, 0.327772, 14.216818], [4.236223, -1.409364, 14.523112], [9.349955, 5.369428, 14.215283], [5.095712, 6.81345, 12.301134], [7.333606, 5.152315, 12.308406], [3.953734, 0.567733, 12.296298], [6.2151, -1.094804, 12.267322], [-0.017276, 0.008586, 12.209837], [4.244499, -1.366345, 10.291841], [9.293403, 5.355535, 10.256078], [5.988062, 0.865388, 10.249114], [5.373761, 4.81892, 10.292008], [1.956603, 0.347571, 10.280438], [6.208007, -1.0855, 8.299611], [5.68615, 2.815168, 8.365033], [5.083054, 6.811498, 8.283841], [7.311258, 5.163739, 8.284525], [3.907326, 0.547154, 8.285182], [5.368637, 4.768601, 6.380688], [1.882187, 0.365819, 6.384734], [4.261629, -1.365431, 6.103997], [9.344268, 5.357115, 6.406305], [5.951772, 0.906403, 6.440392]]}, "relaxed_by_dft_angstrom": {"symbols": ["Al", "Al", "Al", "Al", "Al", "Al", "Al", "Al", "Al", "Al", "Al", "Al", "Al", "Al", "Al", "Al", "Al", "Al", "Al", "Al", "Al", "Al", "Al", "Al", "Al", "Al", "Al", "Al", "Al", "Al", "Al", "Al", "Al", "Al", "Al", "Al", "Al", "Al", "Al", "Al", "Al", "Al", "Os", "Al", "Al", "Al", "Al", "Al", "Al", "Al", "Al", "Al", "Al", "Al", "Al", "Al", "Al", "Al", "Al", "Al", "Al", "Al", "Al", "Al", "Al", "Al", "Al", "Al", "Al", "Al", "Al", "Al", "Al", "Al", "Al", "Al", "Al", "Al", "Al", "Al", "Al", "Al", "Al", "Al", "Al", "Al", "Al", "Al", "Al", "Al", "Al", "Al", "Al", "Al", "Al", "Al", "Al", "Al", "Al", "Al"], "cell": [[8.470856, -2.823619, 0.0], [2.823619, 8.470856, 0.0], [0.0, 0.0, 20.58118]], "positions": [[8.527817, 2.830228, 16.657125], [2.792507, 2.833454, 16.66439], [2.842331, 5.614698, 16.65163], [8.47288, -2.818075, 16.353178], [8.488057, 0.052881, 16.668454], [9.92625, 4.255666, 18.578233], [4.265918, 4.217769, 18.579943], [7.064638, 1.446237, 18.580314], [1.404955, 1.403816, 18.578003], [9.902446, 1.422318, 18.664385], [8.48689, -2.816774, 0.023651], [8.472614, 0.008894, 0.019867], [8.49134, 2.849121, 0.026445], [2.842588, 2.811103, 0.023759], [2.863259, 5.655286, 0.025626], [1.415524, 1.405836, 2.048223], [9.90201, 1.42107, 1.963861], [9.924298, 4.254665, 2.049966], [4.276716, 4.21664, 2.03478], [7.070966, 1.443224, 2.047983], [2.817307, 2.827964, 3.963167], [2.846653, 5.595454, 3.944634], [5.675571, 2.826512, 4.279382], [8.507735, 0.041162, 3.950728], [8.530946, 2.831776, 3.978208], [3.104396, 6.557631, 14.207314], [8.163436, -0.871781, 14.234793], [7.565492, 3.165376, 14.235944], [9.875861, 1.434895, 14.527673], [3.692987, 2.539722, 14.21848], [7.918679, 1.162804, 12.355628], [1.657081, 2.316999, 12.292718], [9.578316, 3.368925, 12.292485], [3.365741, 4.515224, 12.300762], [5.661195, 2.829717, 12.206913], [9.829401, 1.421134, 10.270859], [3.649723, 2.547779, 10.266784], [3.091744, 6.478528, 10.296076], [8.155734, -0.766842, 10.24922], [7.642587, 3.096544, 10.252259], [3.407409, 4.533009, 8.299291], [8.453879, -2.837542, 8.370299], [7.872762, 1.172778, 8.249936], [1.595658, 2.378049, 8.272173], [9.574852, 3.291965, 8.278268], [8.120317, -0.807912, 6.405292], [7.596127, 3.119832, 6.421109], [9.807474, 1.421316, 6.126273], [3.688228, 2.556427, 6.415601], [3.094082, 6.507058, 6.381051], [2.88032, 0.009957, 16.659886], [8.440932, 5.655858, 16.664318], [5.667137, -0.03558, 16.664834], [5.648802, 2.828319, 16.354923], [5.668469, 5.694688, 16.665424], [4.276917, 1.433101, 18.579424], [7.091226, -1.427462, 18.581194], [4.241666, 7.090016, 18.577252], [7.053713, 4.22838, 18.581418], [4.258614, -1.401246, 18.664743], [5.666843, 2.829112, 0.024237], [5.651764, 5.657933, 0.022077], [2.845498, 0.030119, 0.021296], [8.488362, 5.636434, 0.025825], [5.689277, 0.009838, 0.024973], [7.061753, 4.225425, 2.050391], [4.259092, -1.399611, 1.965655], [4.290404, 1.429319, 2.061879], [7.095388, -1.427291, 2.049015], [4.241095, 7.094557, 2.044124], [8.44378, 5.67309, 3.959885], [5.689745, -0.025473, 3.992734], [-0.00219, -0.017011, 4.25373], [5.668213, 5.69337, 3.949962], [2.882571, 0.003737, 3.974289], [5.932284, 0.889576, 14.227773], [5.316392, 4.781217, 14.224533], [1.946283, 0.33194, 14.222009], [4.236483, -1.409977, 14.525664], [9.342663, 5.361231, 14.217851], [5.096592, 6.813256, 12.316288], [7.330701, 5.14484, 12.313176], [3.946661, 0.569903, 12.305136], [6.201445, -1.09636, 12.284134], [-0.023486, 0.01278, 12.21464], [4.242268, -1.3563, 10.298613], [9.290168, 5.361938, 10.267574], [5.981295, 0.876037, 10.256366], [5.373635, 4.826842, 10.30012], [1.947676, 0.347064, 10.291684], [6.200537, -1.056434, 8.298389], [5.69021, 2.827689, 8.37102], [5.087321, 6.818407, 8.28111], [7.32144, 5.179489, 8.28779], [3.895831, 0.564475, 8.284725], [5.375079, 4.772066, 6.382984], [1.871357, 0.371974, 6.377902], [4.255682, -1.355656, 6.098218], [9.344641, 5.36758, 6.408359], [5.952298, 0.92482, 6.43217]]}}, {"cell": "Σ5(100) twist boundary with one Os", "site": "interstitial, with like sites only 2.74 Å apart, 9 neighbours at 2.43–2.68 Å and the next at 3.39", "energy_from_the_grain_eV": 0.159, "k_mesh": [6, 6, 3], "energy_eV": -65434.94851257097, "stress_GPa": [[-0.7771, -0.033, 0.6674], [-0.033, -0.8103, -0.2467], [0.6674, -0.2467, -0.8568]], "total_site_moment_bohr_magnetons": 0.0, "start_made_by": "relaxation in the learned potential PET-OMat", "start_angstrom": {"symbols": ["Al", "Al", "Al", "Al", "Al", "Al", "Al", "Al", "Al", "Al", "Al", "Al", "Al", "Al", "Al", "Al", "Al", "Al", "Al", "Al", "Al", "Al", "Al", "Al", "Al", "Al", "Al", "Al", "Al", "Al", "Al", "Al", "Al", "Al", "Al", "Al", "Al", "Al", "Al", "Al", "Al", "Al", "Al", "Al", "Al", "Al", "Al", "Al", "Al", "Al", "Al", "Al", "Al", "Al", "Al", "Al", "Al", "Al", "Al", "Al", "Al", "Al", "Al", "Al", "Al", "Al", "Al", "Al", "Al", "Al", "Al", "Al", "Al", "Al", "Al", "Al", "Al", "Al", "Al", "Al", "Al", "Al", "Al", "Al", "Al", "Al", "Al", "Al", "Al", "Al", "Al", "Al", "Al", "Al", "Al", "Al", "Al", "Al", "Al", "Al", "Os"], "cell": [[8.470856, -2.823619, 0.0], [2.823619, 8.470856, 0.0], [0.0, 0.0, 20.58118]], "positions": [[8.373714, 2.913627, 16.670192], [2.56953, 2.886989, 16.593788], [2.628531, 5.726903, 16.684855], [8.419269, -2.738358, 16.375785], [8.23501, 0.180508, 16.583738], [9.75142, 4.351406, 18.625175], [4.065434, 4.288472, 18.560234], [6.896345, 1.516594, 18.629534], [1.181602, 1.508986, 18.559143], [9.714132, 1.488512, 18.646915], [8.341221, -2.737793, 0.040339], [8.301001, 0.080102, 0.040023], [8.324948, 2.920586, 0.027853], [2.650188, 2.893953, 0.031015], [2.684838, 5.713093, 0.014568], [1.256731, 1.478326, 2.057678], [9.74274, 1.46647, 1.959652], [9.782232, 4.324032, 2.024352], [4.118229, 4.279941, 2.043163], [6.916887, 1.505939, 2.035671], [2.681443, 2.876808, 3.962849], [2.687133, 5.671072, 3.911294], [5.609521, 2.878464, 4.212047], [8.327245, 0.113094, 3.991141], [8.419321, 2.877316, 3.915417], [3.413356, 6.471617, 14.288288], [8.710865, -0.755076, 14.098777], [7.664462, 3.020798, 14.160166], [10.025394, 1.564889, 14.473793], [3.778729, 2.522035, 14.242842], [8.103766, 1.116488, 12.210365], [1.948464, 2.226515, 12.141997], [9.798088, 3.299698, 12.238121], [3.538742, 4.476428, 12.290767], [5.782602, 2.777684, 12.176905], [10.044284, 1.364245, 10.230128], [3.851383, 2.485974, 10.213106], [3.26922, 6.427521, 10.263737], [8.314248, -0.917042, 10.314468], [7.790277, 3.08329, 10.246399], [3.495376, 4.468208, 8.228386], [8.586175, -2.883829, 8.34948], [8.067091, 1.09617, 8.269134], [1.816573, 2.241692, 8.268602], [9.753615, 3.344239, 8.252973], [8.300794, -0.92571, 6.389936], [7.693374, 3.103413, 6.384724], [9.942526, 1.43134, 6.079334], [3.80333, 2.472654, 6.322319], [3.28078, 6.4893, 6.315299], [2.670622, 0.062212, 16.703266], [8.207778, 5.673535, 16.749264], [5.365419, 0.170938, 16.808873], [5.532997, 2.922112, 16.409907], [5.427992, 5.752064, 16.61465], [4.021626, 1.545632, 18.639203], [6.89863, -1.337966, 18.60332], [4.065168, 7.161192, 18.607691], [6.846942, 4.28764, 18.602864], [4.05343, -1.348458, 18.705716], [5.49325, 2.898439, 0.034054], [5.466658, 5.704406, 0.020045], [2.663804, 0.099984, 0.033374], [8.318338, 5.700854, 0.045474], [5.502553, 0.073568, 0.04623], [6.904302, 4.299058, 2.047316], [4.088195, -1.367128, 1.96438], [4.123576, 1.502098, 2.024047], [6.943906, -1.365172, 2.051004], [4.095009, 7.145593, 2.025091], [8.330504, 5.694038, 3.969527], [5.502451, 0.021614, 3.913539], [-0.041207, 0.056806, 4.218067], [5.504765, 5.755622, 3.987051], [2.766441, 0.05165, 3.919117], [6.016189, 0.975809, 14.260157], [5.519639, 4.685829, 14.195595], [2.148643, 0.264363, 14.156196], [4.144816, -1.465865, 14.525138], [9.506425, 4.914481, 14.319209], [5.291061, 6.72729, 12.268213], [7.490727, 5.019374, 12.263803], [4.142703, 0.522954, 12.250851], [6.382295, -1.241446, 12.549396], [0.193325, -0.099064, 12.231865], [4.415429, -1.438636, 10.309246], [9.457819, 5.328437, 10.323466], [6.116077, 0.766579, 10.294951], [5.506442, 4.773583, 10.258747], [2.145087, 0.229621, 10.244435], [6.326092, -1.174906, 8.277579], [5.790472, 2.759602, 8.328033], [5.247053, 6.744684, 8.272304], [7.475108, 5.085093, 8.283091], [4.112145, 0.501991, 8.243915], [5.485719, 4.717915, 6.383732], [2.036165, 0.270521, 6.388368], [4.296145, -1.398254, 6.08463], [9.45077, 5.313645, 6.339315], [6.105451, 0.833262, 6.316507], [6.589107, -1.267937, 15.209517]]}, "relaxed_by_dft_angstrom": {"symbols": ["Al", "Al", "Al", "Al", "Al", "Al", "Al", "Al", "Al", "Al", "Al", "Al", "Al", "Al", "Al", "Al", "Al", "Al", "Al", "Al", "Al", "Al", "Al", "Al", "Al", "Al", "Al", "Al", "Al", "Al", "Al", "Al", "Al", "Al", "Al", "Al", "Al", "Al", "Al", "Al", "Al", "Al", "Al", "Al", "Al", "Al", "Al", "Al", "Al", "Al", "Al", "Al", "Al", "Al", "Al", "Al", "Al", "Al", "Al", "Al", "Al", "Al", "Al", "Al", "Al", "Al", "Al", "Al", "Al", "Al", "Al", "Al", "Al", "Al", "Al", "Al", "Al", "Al", "Al", "Al", "Al", "Al", "Al", "Al", "Al", "Al", "Al", "Al", "Al", "Al", "Al", "Al", "Al", "Al", "Al", "Al", "Al", "Al", "Al", "Al", "Os"], "cell": [[8.470856, -2.823619, 0.0], [2.823619, 8.470856, 0.0], [0.0, 0.0, 20.58118]], "positions": [[8.343242, 2.918653, 16.674753], [2.574636, 2.898032, 16.604075], [2.619899, 5.735269, 16.670614], [8.380082, -2.743711, 16.422509], [8.237216, 0.164746, 16.622098], [9.747456, 4.343444, 18.613433], [4.071318, 4.294788, 18.566759], [6.882887, 1.511197, 18.630873], [1.195522, 1.503641, 18.587671], [9.715975, 1.499642, 18.647115], [8.31954, -2.739937, 0.038317], [8.294263, 0.073935, 0.037886], [8.322395, 2.922073, 0.026714], [2.657514, 2.893259, 0.028057], [2.692143, 5.718691, 0.017747], [1.247958, 1.473902, 2.050353], [9.748027, 1.469706, 1.958938], [9.777908, 4.326854, 2.031221], [4.117547, 4.281908, 2.042634], [6.914199, 1.499706, 2.038267], [2.683314, 2.87208, 3.956916], [2.697341, 5.673321, 3.917126], [5.586924, 2.870034, 4.226143], [8.339192, 0.120861, 3.979221], [8.413736, 2.884564, 3.912121], [3.453661, 6.464937, 14.27705], [8.722852, -0.769415, 14.131014], [7.692323, 3.02922, 14.141135], [10.05043, 1.55768, 14.470369], [3.781618, 2.503122, 14.236047], [8.106177, 1.112134, 12.223897], [1.919501, 2.244271, 12.164794], [9.794628, 3.310135, 12.232895], [3.532485, 4.474491, 12.281953], [5.776497, 2.772339, 12.181449], [10.037474, 1.364926, 10.236159], [3.837004, 2.487954, 10.229986], [3.267689, 6.437893, 10.259772], [8.311154, -0.905002, 10.304519], [7.781581, 3.082489, 10.258974], [3.499417, 4.475464, 8.23642], [8.592587, -2.867779, 8.343882], [8.060309, 1.095057, 8.266572], [1.812044, 2.251408, 8.258026], [9.748832, 3.341108, 8.251084], [8.288452, -0.91694, 6.374824], [7.698347, 3.102782, 6.383563], [9.951282, 1.406518, 6.074895], [3.797124, 2.47976, 6.335893], [3.270514, 6.503897, 6.326405], [2.652832, 0.0825, 16.702672], [8.187673, 5.670353, 16.740143], [5.371149, 0.156997, 16.799318], [5.502946, 2.926357, 16.40338], [5.411615, 5.774591, 16.606697], [4.039061, 1.544154, 18.624084], [6.898787, -1.354275, 18.592065], [4.064498, 7.155295, 18.61933], [6.845858, 4.288781, 18.608278], [4.054974, -1.342346, 18.699795], [5.486765, 2.897028, 0.030206], [5.475454, 5.711678, 0.02576], [2.669922, 0.103748, 0.033037], [8.319164, 5.704204, 0.04256], [5.507731, 0.0748, 0.039969], [6.89864, 4.297561, 2.047315], [4.101724, -1.356593, 1.96325], [4.132711, 1.502642, 2.036032], [6.937906, -1.368577, 2.058551], [4.089161, 7.148943, 2.027535], [8.328099, 5.690117, 3.97034], [5.514118, 0.015129, 3.926495], [-0.065124, 0.053731, 4.22647], [5.520498, 5.763159, 3.973799], [2.762201, 0.056282, 3.911293], [6.040682, 0.967409, 14.251858], [5.522219, 4.678459, 14.196102], [2.177448, 0.255069, 14.132134], [4.176756, -1.485916, 14.510809], [9.538426, 4.890604, 14.342047], [5.296411, 6.719106, 12.241055], [7.487716, 5.023885, 12.269079], [4.137734, 0.512524, 12.243978], [6.38687, -1.244133, 12.538815], [0.196108, -0.094177, 12.228038], [4.418501, -1.448809, 10.301599], [9.454446, 5.320308, 10.311538], [6.109739, 0.766573, 10.293943], [5.503114, 4.776508, 10.260535], [2.143283, 0.244964, 10.253362], [6.325436, -1.179878, 8.268511], [5.783665, 2.770705, 8.33483], [5.253528, 6.752633, 8.2656], [7.475867, 5.083871, 8.271481], [4.110288, 0.496824, 8.249001], [5.478152, 4.72771, 6.376873], [2.045161, 0.278213, 6.381901], [4.312345, -1.420447, 6.07621], [9.453745, 5.308387, 6.337294], [6.092934, 0.847742, 6.327783], [6.603079, -1.272661, 15.211908]]}}], "run_times": ["r²SCAN equation of state in the DFT code (1 atoms): 5 s on 16 vCPUs (AMD EPYC).", "vibrations with the learned potential PET-OMat (108 atoms): 67 s on 16 vCPUs (Intel Xeon).", "search for sites, and vibrations, with the learned potential PET-OMat, 4 runs (88 to 108 atoms): 88 to 206 s each on 16 vCPUs (AMD EPYC, Intel Xeon).", "r²SCAN relaxation, 14 runs (88 to 108 atoms): 35 to 1,039 s each on 16 vCPUs (AMD EPYC, Intel Xeon).", "search for the boundary's structure with the learned potential PET-OMat, 3 runs (88 to 100 atoms): 37 to 52 s each on 16 vCPUs (Intel Xeon)."]}